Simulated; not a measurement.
{"material": "Sc in Ni at 850 K", "family": "solutes at the grain boundaries of a chip's metals", "design": {"metal": "Ni", "solute": "Sc", "kelvin": 850}, "subject": "A solute's segregation to high-angle grain boundaries of a metal", "method": "The DFT code: r²SCAN with PAW at 420 eV and Gaussian smearing of 0.2 eV, extrapolated to none, with spin where the host is Ni, and a starting spin on solutes that may keep one. One solute lies in a cube of 108 atoms, or at one of three high-angle boundaries in a periodic bicrystal of 88 to 100. The learned potential PET-OMat (or PET-MAD, for O and F in Ni) picks up to four sites at each, and DFT relaxes them. The boundaries' widths, the harmonic vibrations and the thermal expansion come from such a potential. White and Coghlan's isotherm combines the sites. Each energy is corrected, from DFT's stress, for the strain that the cell would release if the grain could swell or the boundary widen. The boundary's stiffness is the potential's.", "check_against_measurements": {"summary": "Fourteen pairs, eleven in Cu or Ni and one each in Al, Pt and Nb, were compared with tracer diffusion, Auger spectra, microanalysis and boundary energies (among them Divinski and co-workers' on Ag, Bi, Ge and Ni in Cu), whose methods can differ by 0.3 eV, and by 0.9 for Fe in Cu. The change between two solutes, which was tested only in Cu and Ni, was 0.28 eV off, against 0.46 for predicting no change (in Cu alone, 0.27 against 0.34), with 17 of 18 large changes in the right direction, and our values were on average 0.2 eV too strong, and up to 0.5, or 0.7 for Co in Nb, a metal that isn't offered because one of our boundaries in it is unsound. The measured values were about 0.6 of ours, so the error grows with the strength, and none stronger than −1.1 eV was checked outside Fe. In Fe, which isn't offered, ten pairs did worse than predicting no change (0.55 against 0.35). Six more pairs, whose measurements are probably only bounds, came out 0.2 to 0.7 eV stronger than those, and nothing checks a solute in Ag, the deepest site or the added volume. The clean boundaries' energies, which the reports print, failed a check against hot metals (0.92 J/m² in Cu, against 0.63).", "properties": {"free energy of segregation to the boundaries": {"bar": "missed, with an error in a change of 0.28 eV on the fourteen pairs that we picked after seeing the measurements and before calculating, which is just at the bar and beats the 0.46 of predicting no change, and of 0.47 eV, with 12 of 18 large changes in the right direction, under the rules as first written, where predicting no change gives 0.39", "least_change_taken_as_resolved": "0.55 eV"}}, "failed": {"a clean boundary's energy": "an error in a change of 0.60 in the logarithm, against a bar of 0.30 and 0.50 for predicting no change"}}, "limits": "Three ordered boundaries stand for a polycrystal's. The sites fill independently, so solutes neither attract nor repel one another, beyond their own images 7 to 10 Å away. Whether the solute would dissolve or precipitate isn't tested. A site is set aside if the boundary rebuilds around it and stays so without the solute. In the small cell one grain can slide about 1 Å towards a solute. Such sites are kept, and their number is rough. A solute with no preference comes out near −0.05 eV, since the sites that are counted can make several monolayers. A solute with spin starts from one state in each cell, and no lower one is sought. In test cells of non-magnetic metals, of which only Cu's had a grain boundary, other starts lowered none by more than 0.13 eV, except Co in Au (0.7 eV).", "values": [{"property": "volume that one dissolved atom adds", "value": 7.507, "unit": "Å³"}, {"property": "free energy of segregation to the boundaries", "value": -0.909, "unit": "eV"}, {"property": "segregation energy at the deepest site that was calculated", "value": -1.041, "unit": "eV"}], "free_energy_of_segregation_eV_by_kelvin": {"400": -0.937, "500": -0.927, "600": -0.919, "700": -0.914, "800": -0.91, "900": -0.908}, "report": "Ni is fcc here, with a = 3.478 Å and a bulk modulus of 220 GPa, and is ferromagnetic, with 0.80 µB an atom.\nIn the grain, Sc (in place of one Ni, 12 neighbours at 2.53 Å and the next at 3.46, -0.2 µB) changes the volume by +7.51 Å³, or +71% of one Ni atom's. The learned potential PET-OMat relaxed that cell, and r²SCAN's forces on it were too small to ask for a further step.\nThe energy to move one Sc from the grain to each site, without vibrations, so that a negative one attracts it. The learned potential PET-OMat picked and first relaxed these sites, and r²SCAN in the DFT code relaxed them further wherever its forces asked for that. A site's number names a place in that clean boundary, and is the same for every solute in this metal. Its count can take in other sites that are nearly alike.\n  Σ5(210) tilt, clean 1.42 J/m² at 0 K:\n    -1.04 eV, counted as 7.4 sites/nm² (in place of one Ni, 0.5 Å from site 2, 15 neighbours at 2.47–3.06 Å and the next at 3.48, -0.2 µB)\n    -1.01 eV, counted as 7.4 sites/nm² (in place of one Ni, 0.0 Å from site 3, 12 neighbours at 2.62–2.70 Å and the next at 3.38, -0.2 µB)\n    -1.00 eV, counted as 7.4 sites/nm² (in place of one Ni, 0.5 Å from site 2, 15 neighbours at 2.48–3.11 Å and the next at 3.45, -0.2 µB)\n  Σ9(221) tilt, clean 1.30 J/m² at 0 K:\n    -0.93 eV, counted as 11.0 sites/nm² (in place of one Ni, 0.4 Å from site 2, with like sites only 2.46 Å apart, 15 neighbours at 2.33–3.22 Å and the next at 3.51)\n    -0.47 eV, counted as 11.0 sites/nm² (in place of one Ni, 0.3 Å from site 3, with like sites only 2.46 Å apart, 13 neighbours at 2.46–3.04 Å and the next at 3.58, -0.2 µB)\n    -0.43 eV, counted as 11.0 sites/nm² (in place of one Ni, 0.3 Å from site 4, with like sites only 2.46 Å apart, 11 neighbours at 2.45–2.80 Å and the next at 3.10)\n  Σ5(100) twist, clean 1.24 J/m² at 0 K:\n    -0.88 eV, counted as 6.6 sites/nm² (in place of one Ni, 0.0 Å from site 2, 12 neighbours at 2.60–2.63 Å and the next at 3.37, -0.2 µB)\n    -0.77 eV, counted as 26.4 sites/nm² (in place of one Ni, 0.3 Å from site 1, with like sites only 2.27 Å apart, 11 neighbours at 2.35–2.80 Å and the next at 3.07)\n    Sites set aside, since the metal stayed rebuilt in the potential once the solute was gone: 1.\nTo the three boundaries together, at 850 K and a quarter of a monolayer, the free energy of segregation is -0.91 eV. It would be -0.95 without the vibrations and thermal expansion, which are the learned potential's, on the structures that it relaxed.", "cells": [{"cell": "clean grain", "dft_version": "0.2.0", "k_mesh": [6, 6, 6], "energy_eV": -631290.782181443, "stress_GPa": [[-0.0694, 0.0, 0.0], [0.0, -0.0694, -0.0], [0.0, -0.0, -0.0694]], "total_site_moment_bohr_magnetons": 86.29, "start_made_by": "the ideal lattice", "start_angstrom": {"symbols": ["Ni", "Ni", "Ni", "Ni", "Ni", "Ni", "Ni", "Ni", "Ni", "Ni", "Ni", "Ni", "Ni", "Ni", "Ni", "Ni", "Ni", "Ni", "Ni", "Ni", "Ni", "Ni", "Ni", "Ni", "Ni", "Ni", "Ni", "Ni", "Ni", "Ni", "Ni", "Ni", "Ni", "Ni", "Ni", "Ni", "Ni", "Ni", "Ni", "Ni", "Ni", "Ni", "Ni", "Ni", "Ni", "Ni", "Ni", "Ni", "Ni", "Ni", "Ni", "Ni", "Ni", "Ni", "Ni", "Ni", "Ni", "Ni", "Ni", "Ni", "Ni", "Ni", "Ni", "Ni", "Ni", "Ni", "Ni", "Ni", "Ni", "Ni", "Ni", "Ni", "Ni", "Ni", "Ni", "Ni", "Ni", "Ni", "Ni", "Ni", "Ni", "Ni", "Ni", "Ni", "Ni", "Ni", "Ni", "Ni", "Ni", "Ni", "Ni", "Ni", "Ni", "Ni", "Ni", "Ni", "Ni", "Ni", "Ni", "Ni", "Ni", "Ni", "Ni", "Ni", "Ni", "Ni", "Ni", "Ni"], "cell": [[10.4352, 0.0, 0.0], [0.0, 10.4352, 0.0], [0.0, 0.0, 10.4352]], "positions": [[0.0, 0.0, 0.0], [0.0, 1.7392, 1.7392], [1.7392, 0.0, 1.7392], [1.7392, 1.7392, 0.0], [0.0, 0.0, 3.4784], [0.0, 1.7392, 5.2176], [1.7392, 0.0, 5.2176], [1.7392, 1.7392, 3.4784], [0.0, 0.0, 6.9568], [0.0, 1.7392, 8.696], [1.7392, 0.0, 8.696], [1.7392, 1.7392, 6.9568], [0.0, 3.4784, 0.0], [0.0, 5.2176, 1.7392], [1.7392, 3.4784, 1.7392], [1.7392, 5.2176, 0.0], [0.0, 3.4784, 3.4784], [0.0, 5.2176, 5.2176], [1.7392, 3.4784, 5.2176], [1.7392, 5.2176, 3.4784], [0.0, 3.4784, 6.9568], [0.0, 5.2176, 8.696], [1.7392, 3.4784, 8.696], [1.7392, 5.2176, 6.9568], [0.0, 6.9568, 0.0], [0.0, 8.696, 1.7392], [1.7392, 6.9568, 1.7392], [1.7392, 8.696, 0.0], [0.0, 6.9568, 3.4784], [0.0, 8.696, 5.2176], [1.7392, 6.9568, 5.2176], [1.7392, 8.696, 3.4784], [0.0, 6.9568, 6.9568], [0.0, 8.696, 8.696], [1.7392, 6.9568, 8.696], [1.7392, 8.696, 6.9568], [3.4784, 0.0, 0.0], [3.4784, 1.7392, 1.7392], [5.2176, 0.0, 1.7392], [5.2176, 1.7392, 0.0], [3.4784, 0.0, 3.4784], [3.4784, 1.7392, 5.2176], [5.2176, 0.0, 5.2176], [5.2176, 1.7392, 3.4784], [3.4784, 0.0, 6.9568], [3.4784, 1.7392, 8.696], [5.2176, 0.0, 8.696], [5.2176, 1.7392, 6.9568], [3.4784, 3.4784, 0.0], [3.4784, 5.2176, 1.7392], [5.2176, 3.4784, 1.7392], [5.2176, 5.2176, 0.0], [3.4784, 3.4784, 3.4784], [3.4784, 5.2176, 5.2176], [5.2176, 3.4784, 5.2176], [5.2176, 5.2176, 3.4784], [3.4784, 3.4784, 6.9568], [3.4784, 5.2176, 8.696], [5.2176, 3.4784, 8.696], [5.2176, 5.2176, 6.9568], [3.4784, 6.9568, 0.0], [3.4784, 8.696, 1.7392], [5.2176, 6.9568, 1.7392], [5.2176, 8.696, 0.0], [3.4784, 6.9568, 3.4784], [3.4784, 8.696, 5.2176], [5.2176, 6.9568, 5.2176], [5.2176, 8.696, 3.4784], [3.4784, 6.9568, 6.9568], [3.4784, 8.696, 8.696], [5.2176, 6.9568, 8.696], [5.2176, 8.696, 6.9568], [6.9568, 0.0, 0.0], [6.9568, 1.7392, 1.7392], [8.696, 0.0, 1.7392], [8.696, 1.7392, 0.0], [6.9568, 0.0, 3.4784], [6.9568, 1.7392, 5.2176], [8.696, 0.0, 5.2176], [8.696, 1.7392, 3.4784], [6.9568, 0.0, 6.9568], [6.9568, 1.7392, 8.696], [8.696, 0.0, 8.696], [8.696, 1.7392, 6.9568], [6.9568, 3.4784, 0.0], [6.9568, 5.2176, 1.7392], [8.696, 3.4784, 1.7392], [8.696, 5.2176, 0.0], [6.9568, 3.4784, 3.4784], [6.9568, 5.2176, 5.2176], [8.696, 3.4784, 5.2176], [8.696, 5.2176, 3.4784], [6.9568, 3.4784, 6.9568], [6.9568, 5.2176, 8.696], [8.696, 3.4784, 8.696], [8.696, 5.2176, 6.9568], [6.9568, 6.9568, 0.0], [6.9568, 8.696, 1.7392], [8.696, 6.9568, 1.7392], [8.696, 8.696, 0.0], [6.9568, 6.9568, 3.4784], [6.9568, 8.696, 5.2176], [8.696, 6.9568, 5.2176], [8.696, 8.696, 3.4784], [6.9568, 6.9568, 6.9568], [6.9568, 8.696, 8.696], [8.696, 6.9568, 8.696], [8.696, 8.696, 6.9568]]}, "relaxed_by_dft_angstrom": {"symbols": ["Ni", "Ni", "Ni", "Ni", "Ni", "Ni", "Ni", "Ni", "Ni", "Ni", "Ni", "Ni", "Ni", "Ni", "Ni", "Ni", "Ni", "Ni", "Ni", "Ni", "Ni", "Ni", "Ni", "Ni", "Ni", "Ni", "Ni", "Ni", "Ni", "Ni", "Ni", "Ni", "Ni", "Ni", "Ni", "Ni", "Ni", "Ni", "Ni", "Ni", "Ni", "Ni", "Ni", "Ni", "Ni", "Ni", "Ni", "Ni", "Ni", "Ni", "Ni", "Ni", "Ni", "Ni", "Ni", "Ni", "Ni", "Ni", "Ni", "Ni", "Ni", "Ni", "Ni", "Ni", "Ni", "Ni", "Ni", "Ni", "Ni", "Ni", "Ni", "Ni", "Ni", "Ni", "Ni", "Ni", "Ni", "Ni", "Ni", "Ni", "Ni", "Ni", "Ni", "Ni", "Ni", "Ni", "Ni", "Ni", "Ni", "Ni", "Ni", "Ni", "Ni", "Ni", "Ni", "Ni", "Ni", "Ni", "Ni", "Ni", "Ni", "Ni", "Ni", "Ni", "Ni", "Ni", "Ni", "Ni"], "cell": [[10.4352, 0.0, 0.0], [0.0, 10.4352, 0.0], [0.0, 0.0, 10.4352]], "positions": [[-0.0, -0.0, -0.0], [-0.0, 1.7392, 1.7392], [1.7392, -0.0, 1.7392], [1.7392, 1.7392, -0.0], [-0.0, -0.0, 3.4784], [-0.0, 1.7392, 5.2176], [1.7392, -0.0, 5.2176], [1.7392, 1.7392, 3.4784], [-0.0, -0.0, 6.9568], [-0.0, 1.7392, 8.696], [1.7392, -0.0, 8.696], [1.7392, 1.7392, 6.9568], [-0.0, 3.4784, -0.0], [-0.0, 5.2176, 1.7392], [1.7392, 3.4784, 1.7392], [1.7392, 5.2176, -0.0], [-0.0, 3.4784, 3.4784], [-0.0, 5.2176, 5.2176], [1.7392, 3.4784, 5.2176], [1.7392, 5.2176, 3.4784], [-0.0, 3.4784, 6.9568], [-0.0, 5.2176, 8.696], [1.7392, 3.4784, 8.696], [1.7392, 5.2176, 6.9568], [-0.0, 6.9568, -0.0], [-0.0, 8.696, 1.7392], [1.7392, 6.9568, 1.7392], [1.7392, 8.696, -0.0], [-0.0, 6.9568, 3.4784], [-0.0, 8.696, 5.2176], [1.7392, 6.9568, 5.2176], [1.7392, 8.696, 3.4784], [-0.0, 6.9568, 6.9568], [-0.0, 8.696, 8.696], [1.7392, 6.9568, 8.696], [1.7392, 8.696, 6.9568], [3.4784, -0.0, -0.0], [3.4784, 1.7392, 1.7392], [5.2176, -0.0, 1.7392], [5.2176, 1.7392, -0.0], [3.4784, -0.0, 3.4784], [3.4784, 1.7392, 5.2176], [5.2176, -0.0, 5.2176], [5.2176, 1.7392, 3.4784], [3.4784, -0.0, 6.9568], [3.4784, 1.7392, 8.696], [5.2176, -0.0, 8.696], [5.2176, 1.7392, 6.9568], [3.4784, 3.4784, -0.0], [3.4784, 5.2176, 1.7392], [5.2176, 3.4784, 1.7392], [5.2176, 5.2176, -0.0], [3.4784, 3.4784, 3.4784], [3.4784, 5.2176, 5.2176], [5.2176, 3.4784, 5.2176], [5.2176, 5.2176, 3.4784], [3.4784, 3.4784, 6.9568], [3.4784, 5.2176, 8.696], [5.2176, 3.4784, 8.696], [5.2176, 5.2176, 6.9568], [3.4784, 6.9568, -0.0], [3.4784, 8.696, 1.7392], [5.2176, 6.9568, 1.7392], [5.2176, 8.696, -0.0], [3.4784, 6.9568, 3.4784], [3.4784, 8.696, 5.2176], [5.2176, 6.9568, 5.2176], [5.2176, 8.696, 3.4784], [3.4784, 6.9568, 6.9568], [3.4784, 8.696, 8.696], [5.2176, 6.9568, 8.696], [5.2176, 8.696, 6.9568], [6.9568, -0.0, -0.0], [6.9568, 1.7392, 1.7392], [8.696, -0.0, 1.7392], [8.696, 1.7392, -0.0], [6.9568, -0.0, 3.4784], [6.9568, 1.7392, 5.2176], [8.696, -0.0, 5.2176], [8.696, 1.7392, 3.4784], [6.9568, -0.0, 6.9568], [6.9568, 1.7392, 8.696], [8.696, -0.0, 8.696], [8.696, 1.7392, 6.9568], [6.9568, 3.4784, -0.0], [6.9568, 5.2176, 1.7392], [8.696, 3.4784, 1.7392], [8.696, 5.2176, -0.0], [6.9568, 3.4784, 3.4784], [6.9568, 5.2176, 5.2176], [8.696, 3.4784, 5.2176], [8.696, 5.2176, 3.4784], [6.9568, 3.4784, 6.9568], [6.9568, 5.2176, 8.696], [8.696, 3.4784, 8.696], [8.696, 5.2176, 6.9568], [6.9568, 6.9568, -0.0], [6.9568, 8.696, 1.7392], [8.696, 6.9568, 1.7392], [8.696, 8.696, -0.0], [6.9568, 6.9568, 3.4784], [6.9568, 8.696, 5.2176], [8.696, 6.9568, 5.2176], [8.696, 8.696, 3.4784], [6.9568, 6.9568, 6.9568], [6.9568, 8.696, 8.696], [8.696, 6.9568, 8.696], [8.696, 8.696, 6.9568]]}}, {"cell": "grain with one Sc", "site": "in place of one Ni, 12 neighbours at 2.53 Å and the next at 3.46, -0.2 µB", "energy_from_the_grain_eV": 0.0, "dft_version": "0.2.0", "k_mesh": [6, 6, 6], "energy_eV": -627586.7250212515, "stress_GPa": [[-1.5241, 0.0, -0.0], [0.0, -1.5241, -0.0], [-0.0, -0.0, -1.5241]], "total_site_moment_bohr_magnetons": 83.46, "start_made_by": "relaxation in the learned potential PET-OMat", "start_angstrom": {"symbols": ["Sc", "Ni", "Ni", "Ni", "Ni", "Ni", "Ni", "Ni", "Ni", "Ni", "Ni", "Ni", "Ni", "Ni", "Ni", "Ni", "Ni", "Ni", "Ni", "Ni", "Ni", "Ni", "Ni", "Ni", "Ni", "Ni", "Ni", "Ni", "Ni", "Ni", "Ni", "Ni", "Ni", "Ni", "Ni", "Ni", "Ni", "Ni", "Ni", "Ni", "Ni", "Ni", "Ni", "Ni", "Ni", "Ni", "Ni", "Ni", "Ni", "Ni", "Ni", "Ni", "Ni", "Ni", "Ni", "Ni", "Ni", "Ni", "Ni", "Ni", "Ni", "Ni", "Ni", "Ni", "Ni", "Ni", "Ni", "Ni", "Ni", "Ni", "Ni", "Ni", "Ni", "Ni", "Ni", "Ni", "Ni", "Ni", "Ni", "Ni", "Ni", "Ni", "Ni", "Ni", "Ni", "Ni", "Ni", "Ni", "Ni", "Ni", "Ni", "Ni", "Ni", "Ni", "Ni", "Ni", "Ni", "Ni", "Ni", "Ni", "Ni", "Ni", "Ni", "Ni", "Ni", "Ni", "Ni", "Ni"], "cell": [[10.4352, 0.0, 0.0], [0.0, 10.4352, 0.0], [0.0, 0.0, 10.4352]], "positions": [[0.001142, 0.002503, 0.005775], [0.001142, 1.791191, 1.794463], [1.789829, 0.002503, 1.794463], [1.789829, 1.791191, 0.005775], [0.001142, 0.002503, 3.469705], [0.001142, 1.741215, 5.223375], [1.739853, 0.002503, 5.223375], [1.747002, 1.748364, 3.494329], [0.001142, 0.002503, 6.977045], [0.001142, 1.791191, 8.652288], [1.789829, 0.002503, 8.652288], [1.747002, 1.748364, 6.952422], [0.001142, 3.466433, 0.005775], [0.001142, 5.220103, 1.744487], [1.747002, 3.491057, 1.751636], [1.739853, 5.220103, 0.005775], [0.001142, 3.507044, 3.510316], [0.001142, 5.220103, 5.223375], [1.747682, 3.483613, 5.223375], [1.747682, 5.220103, 3.486885], [0.001142, 3.507044, 6.936434], [0.001142, 5.220103, 8.702264], [1.747002, 3.491057, 8.695115], [1.747682, 5.220103, 6.959866], [0.001142, 6.973773, 0.005775], [0.001142, 8.649016, 1.794463], [1.747002, 6.94915, 1.751636], [1.789829, 8.649016, 0.005775], [0.001142, 6.933162, 3.510316], [0.001142, 8.698992, 5.223375], [1.747682, 6.956594, 5.223375], [1.747002, 8.691843, 3.494329], [0.001142, 6.933162, 6.936434], [0.001142, 8.649016, 8.652288], [1.747002, 6.94915, 8.695115], [1.747002, 8.691843, 6.952422], [3.465072, 0.002503, 0.005775], [3.489695, 1.748364, 1.751636], [5.218742, 0.002503, 1.744487], [5.218742, 1.741215, 0.005775], [3.505682, 0.002503, 3.510316], [3.482251, 1.749043, 5.223375], [5.218742, 0.002503, 5.223375], [5.218742, 1.749043, 3.486885], [3.505682, 0.002503, 6.936434], [3.489695, 1.748364, 8.695115], [5.218742, 0.002503, 8.702264], [5.218742, 1.749043, 6.959866], [3.505682, 3.507044, 0.005775], [3.482251, 5.220103, 1.752315], [5.218742, 3.483613, 1.752315], [5.218742, 5.220103, 0.005775], [3.481835, 3.483197, 3.486469], [3.483003, 5.220103, 5.223375], [5.218742, 3.484365, 5.223375], [5.218742, 5.220103, 3.487637], [3.481835, 3.483197, 6.960282], [3.482251, 5.220103, 8.694435], [5.218742, 3.483613, 8.694435], [5.218742, 5.220103, 6.959114], [3.505682, 6.933162, 0.005775], [3.489695, 8.691843, 1.751636], [5.218742, 6.956594, 1.752315], [5.218742, 8.698992, 0.005775], [3.481835, 6.95701, 3.486469], [3.482251, 8.691163, 5.223375], [5.218742, 6.955842, 5.223375], [5.218742, 8.691163, 3.486885], [3.481835, 6.95701, 6.960282], [3.489695, 8.691843, 8.695115], [5.218742, 6.956594, 8.694435], [5.218742, 8.691163, 6.959866], [6.972412, 0.002503, 0.005775], [6.947788, 1.748364, 1.751636], [8.647654, 0.002503, 1.794463], [8.647654, 1.791191, 0.005775], [6.931801, 0.002503, 3.510316], [6.955232, 1.749043, 5.223375], [8.69763, 0.002503, 5.223375], [8.690481, 1.748364, 3.494329], [6.931801, 0.002503, 6.936434], [6.947788, 1.748364, 8.695115], [8.647654, 0.002503, 8.652288], [8.690481, 1.748364, 6.952422], [6.931801, 3.507044, 0.005775], [6.955232, 5.220103, 1.752315], [8.690481, 3.491057, 1.751636], [8.69763, 5.220103, 0.005775], [6.955648, 3.483197, 3.486469], [6.95448, 5.220103, 5.223375], [8.689802, 3.483613, 5.223375], [8.689802, 5.220103, 3.486885], [6.955648, 3.483197, 6.960282], [6.955232, 5.220103, 8.694435], [8.690481, 3.491057, 8.695115], [8.689802, 5.220103, 6.959866], [6.931801, 6.933162, 0.005775], [6.947788, 8.691843, 1.751636], [8.690481, 6.94915, 1.751636], [8.647654, 8.649016, 0.005775], [6.955648, 6.95701, 3.486469], [6.955232, 8.691163, 5.223375], [8.689802, 6.956594, 5.223375], [8.690481, 8.691843, 3.494329], [6.955648, 6.95701, 6.960282], [6.947788, 8.691843, 8.695115], [8.690481, 6.94915, 8.695115], [8.690481, 8.691843, 6.952422]]}, "relaxed_by_dft_angstrom": {"symbols": ["Sc", "Ni", "Ni", "Ni", "Ni", "Ni", "Ni", "Ni", "Ni", "Ni", "Ni", "Ni", "Ni", "Ni", "Ni", "Ni", "Ni", "Ni", "Ni", "Ni", "Ni", "Ni", "Ni", "Ni", "Ni", "Ni", "Ni", "Ni", "Ni", "Ni", "Ni", "Ni", "Ni", "Ni", "Ni", "Ni", "Ni", "Ni", "Ni", "Ni", "Ni", "Ni", "Ni", "Ni", "Ni", "Ni", "Ni", "Ni", "Ni", "Ni", "Ni", "Ni", "Ni", "Ni", "Ni", "Ni", "Ni", "Ni", "Ni", "Ni", "Ni", "Ni", "Ni", "Ni", "Ni", "Ni", "Ni", "Ni", "Ni", "Ni", "Ni", "Ni", "Ni", "Ni", "Ni", "Ni", "Ni", "Ni", "Ni", "Ni", "Ni", "Ni", "Ni", "Ni", "Ni", "Ni", "Ni", "Ni", "Ni", "Ni", "Ni", "Ni", "Ni", "Ni", "Ni", "Ni", "Ni", "Ni", "Ni", "Ni", "Ni", "Ni", "Ni", "Ni", "Ni", "Ni", "Ni", "Ni"], "cell": [[10.4352, 0.0, 0.0], [0.0, 10.4352, 0.0], [0.0, 0.0, 10.4352]], "positions": [[0.001142, 0.002503, 0.005775], [0.001142, 1.791191, 1.794463], [1.789829, 0.002503, 1.794463], [1.789829, 1.791191, 0.005775], [0.001142, 0.002503, 3.469705], [0.001142, 1.741215, 5.223375], [1.739853, 0.002503, 5.223375], [1.747002, 1.748364, 3.494329], [0.001142, 0.002503, 6.977045], [0.001142, 1.791191, 8.652288], [1.789829, 0.002503, 8.652288], [1.747002, 1.748364, 6.952422], [0.001142, 3.466433, 0.005775], [0.001142, 5.220103, 1.744487], [1.747002, 3.491057, 1.751636], [1.739853, 5.220103, 0.005775], [0.001142, 3.507044, 3.510316], [0.001142, 5.220103, 5.223375], [1.747682, 3.483613, 5.223375], [1.747682, 5.220103, 3.486885], [0.001142, 3.507044, 6.936434], [0.001142, 5.220103, 8.702264], [1.747002, 3.491057, 8.695115], [1.747682, 5.220103, 6.959866], [0.001142, 6.973773, 0.005775], [0.001142, 8.649016, 1.794463], [1.747002, 6.94915, 1.751636], [1.789829, 8.649016, 0.005775], [0.001142, 6.933162, 3.510316], [0.001142, 8.698992, 5.223375], [1.747682, 6.956594, 5.223375], [1.747002, 8.691843, 3.494329], [0.001142, 6.933162, 6.936434], [0.001142, 8.649016, 8.652288], [1.747002, 6.94915, 8.695115], [1.747002, 8.691843, 6.952422], [3.465072, 0.002503, 0.005775], [3.489695, 1.748364, 1.751636], [5.218742, 0.002503, 1.744487], [5.218742, 1.741215, 0.005775], [3.505683, 0.002503, 3.510316], [3.482251, 1.749043, 5.223375], [5.218742, 0.002503, 5.223375], [5.218742, 1.749043, 3.486885], [3.505683, 0.002503, 6.936434], [3.489695, 1.748364, 8.695115], [5.218742, 0.002503, 8.702264], [5.218742, 1.749043, 6.959866], [3.505683, 3.507044, 0.005775], [3.482251, 5.220103, 1.752315], [5.218742, 3.483613, 1.752315], [5.218742, 5.220103, 0.005775], [3.481835, 3.483197, 3.486469], [3.483003, 5.220103, 5.223375], [5.218742, 3.484365, 5.223375], [5.218742, 5.220103, 3.487637], [3.481835, 3.483197, 6.960282], [3.482251, 5.220103, 8.694435], [5.218742, 3.483613, 8.694435], [5.218742, 5.220103, 6.959114], [3.505683, 6.933162, 0.005775], [3.489695, 8.691843, 1.751636], [5.218742, 6.956594, 1.752315], [5.218742, 8.698992, 0.005775], [3.481835, 6.95701, 3.486469], [3.482251, 8.691163, 5.223375], [5.218742, 6.955842, 5.223375], [5.218742, 8.691163, 3.486885], [3.481835, 6.95701, 6.960282], [3.489695, 8.691843, 8.695115], [5.218742, 6.956594, 8.694435], [5.218742, 8.691163, 6.959866], [6.972412, 0.002503, 0.005775], [6.947788, 1.748364, 1.751636], [8.647654, 0.002503, 1.794463], [8.647654, 1.791191, 0.005775], [6.931801, 0.002503, 3.510316], [6.955232, 1.749043, 5.223375], [8.69763, 0.002503, 5.223375], [8.690481, 1.748364, 3.494329], [6.931801, 0.002503, 6.936434], [6.947788, 1.748364, 8.695115], [8.647654, 0.002503, 8.652288], [8.690481, 1.748364, 6.952422], [6.931801, 3.507044, 0.005775], [6.955232, 5.220103, 1.752315], [8.690481, 3.491057, 1.751636], [8.69763, 5.220103, 0.005775], [6.955648, 3.483197, 3.486469], [6.95448, 5.220103, 5.223375], [8.689802, 3.483613, 5.223375], [8.689802, 5.220103, 3.486885], [6.955648, 3.483197, 6.960282], [6.955232, 5.220103, 8.694435], [8.690481, 3.491057, 8.695115], [8.689802, 5.220103, 6.959866], [6.931801, 6.933162, 0.005775], [6.947788, 8.691843, 1.751636], [8.690481, 6.94915, 1.751636], [8.647654, 8.649016, 0.005775], [6.955648, 6.95701, 3.486469], [6.955232, 8.691163, 5.223375], [8.689802, 6.956594, 5.223375], [8.690481, 8.691843, 3.494329], [6.955648, 6.95701, 6.960282], [6.947788, 8.691843, 8.695115], [8.690481, 6.94915, 8.695115], [8.690481, 8.691843, 6.952422]]}}, {"cell": "clean Σ5(210) tilt boundary", "dft_version": "0.2.0", "k_mesh": [5, 4, 2], "energy_eV": -514375.4687607335, "stress_GPa": [[2.1371, 0.0001, -0.1348], [0.0001, 3.2277, -0.0637], [-0.1348, -0.0637, -0.5934]], "total_site_moment_bohr_magnetons": 72.12, "start_made_by": "relaxation in the learned potential PET-OMat", "start_angstrom": {"symbols": ["Ni", "Ni", "Ni", "Ni", "Ni", "Ni", "Ni", "Ni", "Ni", "Ni", "Ni", "Ni", "Ni", "Ni", "Ni", "Ni", "Ni", "Ni", "Ni", "Ni", "Ni", "Ni", "Ni", "Ni", "Ni", "Ni", "Ni", "Ni", "Ni", "Ni", "Ni", "Ni", "Ni", "Ni", "Ni", "Ni", "Ni", "Ni", "Ni", "Ni", "Ni", "Ni", "Ni", "Ni", "Ni", "Ni", "Ni", "Ni", "Ni", "Ni", "Ni", "Ni", "Ni", "Ni", "Ni", "Ni", "Ni", "Ni", "Ni", "Ni", "Ni", "Ni", "Ni", "Ni", "Ni", "Ni", "Ni", "Ni", "Ni", "Ni", "Ni", "Ni", "Ni", "Ni", "Ni", "Ni", "Ni", "Ni", "Ni", "Ni", "Ni", "Ni", "Ni", "Ni", "Ni", "Ni", "Ni", "Ni"], "cell": [[6.9568, 0.0, 0.0], [0.0, 7.777939, -0.0], [-0.028987, 1.490772, 17.769768]], "positions": [[1.725689, 1.976491, 14.00694], [3.465594, 3.524766, 14.529342], [1.725414, 5.067471, 15.390601], [1.724205, 2.766764, 16.230009], [3.46329, 4.294978, 16.908952], [6.940482, 1.99427, 17.748361], [1.750888, 2.046204, 0.839851], [3.490792, 3.594479, 1.362253], [3.485547, 1.214253, 2.464736], [1.741833, 2.018969, 4.109696], [1.741341, 7.460923, 3.548519], [6.948535, 8.245686, 12.904457], [1.735941, 1.999016, 11.820674], [3.474649, 3.552001, 11.259497], [3.475516, 1.204352, 10.425096], [1.737266, 2.798121, 9.601908], [1.737673, 8.230225, 8.861344], [3.477462, 2.002513, 8.084547], [1.73902, 3.568457, 7.284646], [1.739609, 1.229714, 6.507849], [3.479215, 2.772849, 5.767285], [3.480165, 0.477648, 4.944097], [3.464889, 5.86546, 14.00694], [5.204794, 7.413736, 14.529342], [3.464614, 8.956441, 15.390601], [3.463405, 6.655733, 16.230009], [5.20249, 8.183947, 16.908952], [1.722882, 5.88324, 17.748361], [3.490088, 5.935173, 0.839851], [5.229992, 7.483448, 1.362253], [5.224747, 5.103223, 2.464736], [3.481033, 5.907939, 4.109696], [3.480541, 3.571954, 3.548519], [1.730935, 4.356716, 12.904457], [3.475141, 5.887986, 11.820674], [5.213849, 7.44097, 11.259497], [5.214716, 5.093322, 10.425096], [3.476466, 6.68709, 9.601908], [3.476873, 4.341256, 8.861344], [5.216662, 5.891482, 8.084547], [3.47822, 7.457426, 7.284646], [3.478809, 5.118683, 6.507849], [5.218415, 6.661819, 5.767285], [5.219365, 4.366617, 4.944097], [5.204089, 1.976491, 14.00694], [6.943994, 3.524766, 14.529342], [5.203814, 5.067471, 15.390601], [5.202605, 2.766764, 16.230009], [6.94169, 4.294978, 16.908952], [3.462082, 1.99427, 17.748361], [5.229288, 2.046204, 0.839851], [6.969192, 3.594479, 1.362253], [6.963947, 1.214253, 2.464736], [5.220233, 2.018969, 4.109696], [5.219741, 7.460923, 3.548519], [3.470135, 8.245686, 12.904457], [5.214341, 1.999016, 11.820674], [6.953049, 3.552001, 11.259497], [6.953916, 1.204352, 10.425096], [5.215666, 2.798121, 9.601908], [5.216073, 8.230225, 8.861344], [6.955862, 2.002513, 8.084547], [5.21742, 3.568457, 7.284646], [5.218009, 1.229714, 6.507849], [6.957615, 2.772849, 5.767285], [6.958565, 0.477648, 4.944097], [6.943289, 5.86546, 14.00694], [1.726394, 7.413736, 14.529342], [6.943014, 8.956441, 15.390601], [6.941805, 6.655733, 16.230009], [1.72409, 8.183947, 16.908952], [5.201282, 5.88324, 17.748361], [6.968488, 5.935173, 0.839851], [1.751592, 7.483448, 1.362253], [1.746347, 5.103223, 2.464736], [6.959433, 5.907939, 4.109696], [6.958941, 3.571954, 3.548519], [5.209335, 4.356716, 12.904457], [6.953541, 5.887986, 11.820674], [1.735449, 7.44097, 11.259497], [1.736316, 5.093322, 10.425096], [6.954866, 6.68709, 9.601908], [6.955273, 4.341256, 8.861344], [1.738262, 5.891482, 8.084547], [6.95662, 7.457426, 7.284646], [6.957209, 5.118683, 6.507849], [1.740015, 6.661819, 5.767285], [1.740965, 4.366617, 4.944097]]}, "relaxed_by_dft_angstrom": {"symbols": ["Ni", "Ni", "Ni", "Ni", "Ni", "Ni", "Ni", "Ni", "Ni", "Ni", "Ni", "Ni", "Ni", "Ni", "Ni", "Ni", "Ni", "Ni", "Ni", "Ni", "Ni", "Ni", "Ni", "Ni", "Ni", "Ni", "Ni", "Ni", "Ni", "Ni", "Ni", "Ni", "Ni", "Ni", "Ni", "Ni", "Ni", "Ni", "Ni", "Ni", "Ni", "Ni", "Ni", "Ni", "Ni", "Ni", "Ni", "Ni", "Ni", "Ni", "Ni", "Ni", "Ni", "Ni", "Ni", "Ni", "Ni", "Ni", "Ni", "Ni", "Ni", "Ni", "Ni", "Ni", "Ni", "Ni", "Ni", "Ni", "Ni", "Ni", "Ni", "Ni", "Ni", "Ni", "Ni", "Ni", "Ni", "Ni", "Ni", "Ni", "Ni", "Ni", "Ni", "Ni", "Ni", "Ni", "Ni", "Ni"], "cell": [[6.9568, 0.0, 0.0], [0.0, 7.777939, 0.0], [-0.028987, 1.490772, 17.769768]], "positions": [[1.725985, 1.972552, 14.000252], [3.465675, 3.532944, 14.53777], [1.725301, 5.07047, 15.395501], [1.724402, 2.764962, 16.223142], [3.463093, 4.296779, 16.915819], [6.940594, 1.991271, 17.74346], [1.750807, 2.038026, 0.831423], [3.490496, 3.598417, 1.368941], [3.485881, 1.221099, 2.466996], [1.742325, 2.009432, 4.12137], [1.741879, 7.462393, 3.549347], [6.948201, 8.238841, 12.902197], [1.735403, 1.997546, 11.819846], [3.474157, 3.561537, 11.247823], [3.475233, 1.210341, 10.416541], [1.736974, 2.797215, 9.600503], [1.737571, 8.229402, 8.856808], [3.477402, 2.004237, 8.085435], [1.739079, 3.566733, 7.283758], [1.739711, 1.230537, 6.512385], [3.479508, 2.773755, 5.76869], [3.480449, 0.471659, 4.952652], [3.465185, 5.861522, 14.000252], [5.204875, 7.421913, 14.53777], [3.464501, 8.95944, 15.395501], [3.463602, 6.653932, 16.223142], [5.202293, 8.185749, 16.915819], [1.722994, 5.880241, 17.74346], [3.490007, 5.926995, 0.831423], [5.229696, 7.487387, 1.368941], [5.225081, 5.110068, 2.466996], [3.481525, 5.898402, 4.12137], [3.481079, 3.573424, 3.549347], [1.730601, 4.349871, 12.902197], [3.474603, 5.886515, 11.819846], [5.213357, 7.450507, 11.247823], [5.214433, 5.09931, 10.416541], [3.476174, 6.686184, 9.600503], [3.476771, 4.340433, 8.856808], [5.216602, 5.893207, 8.085435], [3.478279, 7.455702, 7.283758], [3.478911, 5.119506, 6.512385], [5.218708, 6.662724, 5.76869], [5.219649, 4.360629, 4.952652], [5.204385, 1.972552, 14.000252], [6.944075, 3.532944, 14.53777], [5.203701, 5.07047, 15.395501], [5.202802, 2.764962, 16.223142], [6.941493, 4.296779, 16.915819], [3.462194, 1.991271, 17.74346], [5.229207, 2.038026, 0.831423], [6.968896, 3.598417, 1.368941], [6.964281, 1.221099, 2.466996], [5.220725, 2.009432, 4.12137], [5.220279, 7.462393, 3.549347], [3.469801, 8.238841, 12.902197], [5.213803, 1.997546, 11.819846], [6.952557, 3.561537, 11.247823], [6.953633, 1.210341, 10.416541], [5.215374, 2.797215, 9.600503], [5.215971, 8.229402, 8.856808], [6.955802, 2.004237, 8.085435], [5.217479, 3.566733, 7.283758], [5.218111, 1.230537, 6.512385], [6.957908, 2.773755, 5.76869], [6.958849, 0.471659, 4.952652], [6.943585, 5.861522, 14.000252], [1.726475, 7.421913, 14.53777], [6.942901, 8.95944, 15.395501], [6.942002, 6.653932, 16.223142], [1.723893, 8.185749, 16.915819], [5.201394, 5.880241, 17.74346], [6.968407, 5.926995, 0.831423], [1.751296, 7.487387, 1.368941], [1.746681, 5.110068, 2.466996], [6.959925, 5.898402, 4.12137], [6.959479, 3.573424, 3.549347], [5.209001, 4.349871, 12.902197], [6.953003, 5.886515, 11.819846], [1.734957, 7.450507, 11.247823], [1.736033, 5.09931, 10.416541], [6.954574, 6.686184, 9.600503], [6.955171, 4.340433, 8.856808], [1.738202, 5.893207, 8.085435], [6.956679, 7.455702, 7.283758], [6.957311, 5.119506, 6.512385], [1.740308, 6.662724, 5.76869], [1.741249, 4.360629, 4.952652]]}}, {"cell": "Σ5(210) tilt boundary with one Sc", "site": "in place of one Ni, 0.5 Å from site 2, 15 neighbours at 2.47–3.06 Å and the next at 3.48, -0.2 µB", "energy_from_the_grain_eV": -1.041, "dft_version": "0.2.0", "k_mesh": [5, 4, 2], "energy_eV": -510672.48266413464, "stress_GPa": [[0.5176, 0.0018, -0.1447], [0.0018, 1.3753, 0.6558], [-0.1447, 0.6558, -1.2415]], "total_site_moment_bohr_magnetons": 69.21, "start_made_by": "relaxation in the learned potential PET-OMat", "start_angstrom": {"symbols": ["Ni", "Sc", "Ni", "Ni", "Ni", "Ni", "Ni", "Ni", "Ni", "Ni", "Ni", "Ni", "Ni", "Ni", "Ni", "Ni", "Ni", "Ni", "Ni", "Ni", "Ni", "Ni", "Ni", "Ni", "Ni", "Ni", "Ni", "Ni", "Ni", "Ni", "Ni", "Ni", "Ni", "Ni", "Ni", "Ni", "Ni", "Ni", "Ni", "Ni", "Ni", "Ni", "Ni", "Ni", "Ni", "Ni", "Ni", "Ni", "Ni", "Ni", "Ni", "Ni", "Ni", "Ni", "Ni", "Ni", "Ni", "Ni", "Ni", "Ni", "Ni", "Ni", "Ni", "Ni", "Ni", "Ni", "Ni", "Ni", "Ni", "Ni", "Ni", "Ni", "Ni", "Ni", "Ni", "Ni", "Ni", "Ni", "Ni", "Ni", "Ni", "Ni", "Ni", "Ni", "Ni", "Ni", "Ni", "Ni"], "cell": [[6.9568, 0.0, 0.0], [0.0, 7.777939, 0.0], [-0.028987, 1.490772, 17.769768]], "positions": [[1.579869, 1.715424, 14.051337], [3.472201, 3.317241, 14.099279], [1.725699, 4.944147, 15.400376], [1.717438, 2.629115, 16.224968], [3.464018, 4.153614, 16.905084], [6.941532, 1.87354, 17.807159], [1.755761, 1.920101, 0.819463], [3.491393, 3.467235, 1.392957], [3.485522, 1.18987, 2.479711], [1.743214, 2.069772, 4.116452], [1.739934, 7.527296, 3.572771], [6.950262, 8.1599, 12.87377], [1.73829, 2.152877, 11.891894], [3.47373, 3.688262, 11.235042], [3.475777, 1.334296, 10.44959], [1.74087, 2.893431, 9.617243], [1.740954, 8.333349, 8.865795], [3.477004, 2.097146, 8.097184], [1.73842, 3.651605, 7.291785], [1.73911, 1.313093, 6.519566], [3.478948, 2.847171, 5.777356], [3.480012, 0.539909, 4.965127], [3.464052, 5.837064, 14.013698], [5.219744, 7.265526, 14.592366], [3.464522, 8.798008, 15.41739], [3.463641, 6.488533, 16.259022], [5.177637, 8.047229, 16.964367], [1.725627, 5.744062, 17.766321], [3.490389, 5.801467, 0.85803], [5.215925, 7.374378, 1.402557], [5.228029, 5.071742, 2.484473], [3.480944, 5.958698, 4.110092], [3.480583, 3.634872, 3.566574], [1.623001, 4.520506, 12.807322], [3.472566, 5.990814, 11.834384], [5.188545, 7.573218, 11.244143], [5.212026, 5.219204, 10.392194], [3.475822, 6.795117, 9.601865], [3.476432, 4.442408, 8.843874], [5.215453, 5.991453, 8.079364], [3.477839, 7.545389, 7.289326], [3.478554, 5.202064, 6.508606], [5.219061, 6.736842, 5.773361], [5.220563, 4.42691, 4.962575], [5.352873, 1.705432, 14.051901], [6.939699, 3.43505, 14.495286], [5.204145, 4.946426, 15.40135], [5.211307, 2.628283, 16.22397], [6.941993, 4.162063, 16.915068], [3.462982, 1.873484, 17.743694], [5.225135, 1.91986, 0.818465], [6.969435, 3.472104, 1.386451], [6.963402, 1.19472, 2.483672], [5.21877, 2.069729, 4.116871], [5.220899, 7.52721, 3.57269], [3.467682, 8.295704, 12.938139], [5.210169, 2.155486, 11.894424], [6.951861, 3.669487, 11.192059], [6.952562, 1.313685, 10.448121], [5.210086, 2.89352, 9.617636], [5.211871, 8.332898, 8.866177], [6.955187, 2.095828, 8.10326], [5.217089, 3.651615, 7.291761], [5.217836, 1.313001, 6.519722], [6.957438, 2.846268, 5.779997], [6.958439, 0.542012, 4.963704], [6.946051, 5.781747, 14.021048], [1.711318, 7.270259, 14.592444], [6.944249, 8.801379, 15.546078], [6.943337, 6.518594, 16.273127], [1.750041, 8.047143, 16.965442], [5.200478, 5.744576, 17.766263], [6.968545, 5.813519, 0.853214], [1.766367, 7.374234, 1.402903], [1.742731, 5.071766, 2.484396], [6.959585, 5.957331, 4.110396], [6.958823, 3.63031, 3.5658], [5.315615, 4.527756, 12.803461], [6.953572, 6.037267, 11.794591], [1.758802, 7.573483, 11.240693], [1.737858, 5.217937, 10.392564], [6.954058, 6.799887, 9.588306], [6.954684, 4.441033, 8.846766], [1.738528, 5.991359, 8.079665], [6.956266, 7.54773, 7.286542], [6.956901, 5.201716, 6.511854], [1.739091, 6.73674, 5.773533], [1.739586, 4.426826, 4.962518]]}, "relaxed_by_dft_angstrom": {"symbols": ["Ni", "Sc", "Ni", "Ni", "Ni", "Ni", "Ni", "Ni", "Ni", "Ni", "Ni", "Ni", "Ni", "Ni", "Ni", "Ni", "Ni", "Ni", "Ni", "Ni", "Ni", "Ni", "Ni", "Ni", "Ni", "Ni", "Ni", "Ni", "Ni", "Ni", "Ni", "Ni", "Ni", "Ni", "Ni", "Ni", "Ni", "Ni", "Ni", "Ni", "Ni", "Ni", "Ni", "Ni", "Ni", "Ni", "Ni", "Ni", "Ni", "Ni", "Ni", "Ni", "Ni", "Ni", "Ni", "Ni", "Ni", "Ni", "Ni", "Ni", "Ni", "Ni", "Ni", "Ni", "Ni", "Ni", "Ni", "Ni", "Ni", "Ni", "Ni", "Ni", "Ni", "Ni", "Ni", "Ni", "Ni", "Ni", "Ni", "Ni", "Ni", "Ni", "Ni", "Ni", "Ni", "Ni", "Ni", "Ni"], "cell": [[6.9568, 0.0, 0.0], [0.0, 7.777939, 0.0], [-0.028987, 1.490772, 17.769768]], "positions": [[1.576431, 1.730178, 14.049701], [3.466992, 3.326924, 14.094085], [1.728756, 4.961171, 15.402652], [1.71468, 2.634033, 16.234462], [3.463588, 4.159065, 16.908164], [6.940934, 1.879386, 17.807771], [1.75504, 1.931961, 0.824925], [3.49099, 3.479891, 1.393747], [3.485602, 1.192678, 2.477665], [1.741988, 2.063574, 4.118065], [1.741303, 7.521846, 3.571392], [6.947226, 8.163317, 12.868317], [1.736996, 2.134148, 11.885491], [3.473818, 3.667301, 11.234829], [3.474535, 1.324139, 10.445359], [1.741104, 2.890498, 9.615084], [1.739954, 8.329234, 8.867657], [3.476858, 2.093915, 8.097218], [1.73873, 3.649215, 7.292392], [1.739152, 1.310785, 6.520979], [3.479182, 2.845873, 5.779072], [3.480275, 0.537338, 4.964192], [3.465874, 5.867536, 14.013732], [5.227017, 7.282549, 14.586424], [3.464883, 8.803161, 15.417433], [3.464025, 6.495385, 16.261404], [5.178309, 8.05147, 16.961342], [1.723722, 5.753615, 17.768147], [3.49032, 5.815942, 0.858405], [5.216496, 7.380468, 1.400545], [5.225829, 5.069877, 2.482865], [3.481353, 5.951302, 4.108487], [3.481202, 3.624173, 3.568223], [1.612721, 4.512087, 12.796384], [3.474546, 5.974713, 11.832388], [5.185758, 7.55624, 11.240292], [5.214647, 5.207149, 10.398947], [3.475444, 6.788137, 9.601228], [3.476176, 4.44089, 8.847347], [5.215891, 5.986169, 8.081217], [3.477858, 7.541908, 7.288891], [3.478595, 5.200059, 6.509216], [5.219063, 6.736252, 5.773554], [5.220348, 4.424927, 4.961164], [5.355928, 1.729594, 14.05038], [6.945178, 3.443787, 14.515428], [5.20136, 4.961124, 15.402496], [5.213213, 2.634122, 16.234583], [6.941831, 4.172319, 16.916389], [3.462484, 1.882818, 17.745534], [5.225582, 1.931976, 0.824942], [6.969538, 3.478017, 1.38488], [6.9637, 1.191237, 2.481523], [5.220742, 2.063595, 4.118106], [5.220961, 7.521796, 3.571519], [3.469813, 8.294886, 12.92816], [5.211118, 2.133869, 11.885344], [6.952254, 3.651523, 11.193671], [6.953093, 1.303861, 10.446867], [5.21, 2.890245, 9.614871], [5.212557, 8.329243, 8.867358], [6.955366, 2.091644, 8.101847], [5.216967, 3.649244, 7.292389], [5.218011, 1.310788, 6.520936], [6.957578, 2.845807, 5.779252], [6.958735, 0.538899, 4.963348], [6.94447, 5.785529, 14.025345], [1.704518, 7.282822, 14.586345], [6.943428, 8.814548, 15.541051], [6.942274, 6.532244, 16.273858], [1.74873, 8.051187, 16.961333], [5.201557, 5.753621, 17.768238], [6.968503, 5.823584, 0.857642], [1.765435, 7.380221, 1.400536], [1.745181, 5.069813, 2.482859], [6.959792, 5.951685, 4.109455], [6.95965, 3.626626, 3.564657], [5.327643, 4.509848, 12.794894], [6.95124, 6.03278, 11.796978], [1.761095, 7.556118, 11.241562], [1.734618, 5.207582, 10.399752], [6.954172, 6.795371, 9.589921], [6.954749, 4.436149, 8.85044], [1.738031, 5.98611, 8.081303], [6.956349, 7.543522, 7.28681], [6.956975, 5.198981, 6.513394], [1.739337, 6.736244, 5.773558], [1.740295, 4.424895, 4.961225]]}}, {"cell": "Σ5(210) tilt boundary with one Sc", "site": "in place of one Ni, 0.0 Å from site 3, 12 neighbours at 2.62–2.70 Å and the next at 3.38, -0.2 µB", "energy_from_the_grain_eV": -1.013, "dft_version": "0.2.0", "k_mesh": [5, 4, 2], "energy_eV": -510672.41730163974, "stress_GPa": [[0.6891, 0.0003, -0.1379], [0.0003, 1.9289, -0.0677], [-0.1379, -0.0677, -2.5581]], "total_site_moment_bohr_magnetons": 69.08, "start_made_by": "relaxation in the learned potential PET-OMat", "start_angstrom": {"symbols": ["Ni", "Ni", "Ni", "Ni", "Ni", "Ni", "Ni", "Ni", "Ni", "Ni", "Ni", "Ni", "Ni", "Ni", "Ni", "Ni", "Ni", "Ni", "Ni", "Ni", "Ni", "Ni", "Ni", "Ni", "Ni", "Ni", "Ni", "Ni", "Ni", "Ni", "Ni", "Ni", "Ni", "Ni", "Ni", "Ni", "Ni", "Ni", "Ni", "Ni", "Ni", "Ni", "Ni", "Ni", "Ni", "Ni", "Ni", "Ni", "Ni", "Ni", "Ni", "Ni", "Ni", "Ni", "Ni", "Sc", "Ni", "Ni", "Ni", "Ni", "Ni", "Ni", "Ni", "Ni", "Ni", "Ni", "Ni", "Ni", "Ni", "Ni", "Ni", "Ni", "Ni", "Ni", "Ni", "Ni", "Ni", "Ni", "Ni", "Ni", "Ni", "Ni", "Ni", "Ni", "Ni", "Ni", "Ni", "Ni"], "cell": [[6.9568, 0.0, 0.0], [0.0, 7.777939, 0.0], [-0.028987, 1.490772, 17.769768]], "positions": [[1.638588, 1.998801, 14.033768], [3.465974, 3.478812, 14.523219], [1.728338, 5.066218, 15.416102], [1.72608, 2.77231, 16.261468], [3.463612, 4.302626, 16.925703], [6.941216, 2.004719, 17.781486], [1.7473, 2.055388, 0.865513], [3.490503, 3.607388, 1.377607], [3.485679, 1.230136, 2.487429], [1.741212, 2.017278, 4.115798], [1.74194, 7.465568, 3.565887], [6.947961, 8.208324, 12.911066], [1.641433, 2.013365, 11.801873], [3.473696, 3.494327, 11.278877], [3.475594, 1.231246, 10.365207], [1.739221, 2.790981, 9.5782], [1.740966, 8.228131, 8.817634], [3.477327, 2.011862, 8.045817], [1.739856, 3.567135, 7.269636], [1.738773, 1.233253, 6.493429], [3.479139, 2.778936, 5.755345], [3.480056, 0.476776, 4.953244], [3.46526, 5.82177, 14.023504], [5.234517, 7.417725, 14.647036], [3.464511, 8.994763, 15.462485], [3.464137, 6.666274, 16.231745], [5.196761, 8.195692, 16.968321], [1.732418, 5.887914, 17.764138], [3.490444, 5.940898, 0.858047], [5.229974, 7.505346, 1.397599], [5.221174, 5.115621, 2.479987], [3.481032, 5.903436, 4.125814], [3.480266, 3.58237, 3.552178], [1.718502, 4.34109, 12.908414], [3.474186, 5.83389, 11.805508], [5.243923, 7.437214, 11.155151], [5.208713, 5.083541, 10.406246], [3.476013, 6.686631, 9.601923], [3.476593, 4.331023, 8.85563], [5.207326, 5.885504, 8.075518], [3.478083, 7.45399, 7.273255], [3.478619, 5.118251, 6.508613], [5.217541, 6.661295, 5.769497], [5.220492, 4.366163, 4.949509], [5.292775, 1.999274, 14.034441], [6.944588, 3.591456, 14.597069], [5.201271, 5.066002, 15.416453], [5.202251, 2.772419, 16.26171], [6.94214, 4.299798, 16.952106], [3.462696, 2.021566, 17.799013], [5.233125, 2.055603, 0.865652], [6.969134, 3.622661, 1.381051], [6.964437, 1.227759, 2.484618], [5.221125, 2.017259, 4.115543], [5.218349, 7.465559, 3.565798], [3.469356, 8.276718, 12.909287], [5.306271, 2.014021, 11.802408], [6.952632, 3.609725, 11.195838], [6.953197, 1.197113, 10.354153], [5.212599, 2.791095, 9.578447], [5.212276, 8.227996, 8.817889], [6.955594, 2.004157, 8.060657], [5.216272, 3.567021, 7.269591], [5.218556, 1.23335, 6.493321], [6.957759, 2.777736, 5.760154], [6.958459, 0.475971, 4.951233], [6.94328, 5.883643, 14.013202], [1.696725, 7.417839, 14.646674], [6.943235, 8.958779, 15.47177], [6.942734, 6.638919, 16.286003], [1.73039, 8.195727, 16.96853], [5.193085, 5.887752, 17.764024], [6.968409, 5.943597, 0.86783], [1.751387, 7.505052, 1.397716], [1.750442, 5.116291, 2.479945], [6.959452, 5.903843, 4.119432], [6.958625, 3.579186, 3.552362], [5.220944, 4.34109, 12.908699], [6.952981, 5.895986, 11.816766], [1.704602, 7.436793, 11.153904], [1.741933, 5.083374, 10.40602], [6.954154, 6.654023, 9.551777], [6.955168, 4.331592, 8.830466], [1.747059, 5.885749, 8.075538], [6.956372, 7.454574, 7.266668], [6.956999, 5.120704, 6.504698], [1.740762, 6.661326, 5.769545], [1.739668, 4.366269, 4.949443]]}, "relaxed_by_dft_angstrom": {"symbols": ["Ni", "Ni", "Ni", "Ni", "Ni", "Ni", "Ni", "Ni", "Ni", "Ni", "Ni", "Ni", "Ni", "Ni", "Ni", "Ni", "Ni", "Ni", "Ni", "Ni", "Ni", "Ni", "Ni", "Ni", "Ni", "Ni", "Ni", "Ni", "Ni", "Ni", "Ni", "Ni", "Ni", "Ni", "Ni", "Ni", "Ni", "Ni", "Ni", "Ni", "Ni", "Ni", "Ni", "Ni", "Ni", "Ni", "Ni", "Ni", "Ni", "Ni", "Ni", "Ni", "Ni", "Ni", "Ni", "Sc", "Ni", "Ni", "Ni", "Ni", "Ni", "Ni", "Ni", "Ni", "Ni", "Ni", "Ni", "Ni", "Ni", "Ni", "Ni", "Ni", "Ni", "Ni", "Ni", "Ni", "Ni", "Ni", "Ni", "Ni", "Ni", "Ni", "Ni", "Ni", "Ni", "Ni", "Ni", "Ni"], "cell": [[6.9568, 0.0, 0.0], [0.0, 7.777939, 0.0], [-0.028987, 1.490772, 17.769768]], "positions": [[1.635752, 2.002159, 14.035369], [3.46591, 3.474038, 14.526814], [1.730826, 5.070067, 15.417665], [1.727203, 2.775223, 16.261896], [3.463314, 4.30227, 16.926499], [6.940669, 2.005854, 17.779493], [1.748314, 2.053302, 0.867404], [3.490648, 3.604769, 1.379341], [3.485801, 1.227671, 2.486116], [1.741586, 2.01926, 4.11491], [1.74213, 7.467577, 3.564746], [6.948209, 8.216524, 12.911224], [1.640716, 2.017335, 11.802456], [3.47394, 3.490149, 11.27396], [3.475313, 1.231485, 10.366797], [1.741207, 2.793147, 9.579328], [1.740528, 8.229308, 8.819424], [3.477355, 2.011953, 8.043608], [1.739624, 3.567791, 7.268811], [1.738439, 1.233764, 6.494186], [3.479407, 2.779387, 5.754641], [3.480243, 0.478456, 4.951458], [3.465231, 5.821396, 14.02554], [5.237185, 7.408103, 14.653154], [3.464393, 8.99567, 15.461591], [3.463779, 6.667932, 16.234929], [5.197799, 8.196654, 16.96595], [1.731856, 5.888005, 17.766566], [3.490095, 5.939977, 0.859843], [5.230954, 7.501493, 1.396593], [5.220605, 5.113544, 2.47982], [3.481368, 5.905435, 4.12295], [3.480963, 3.583661, 3.553912], [1.71286, 4.339425, 12.908659], [3.474461, 5.831185, 11.804683], [5.245412, 7.42768, 11.148743], [5.206731, 5.085709, 10.405704], [3.475969, 6.68751, 9.600496], [3.476524, 4.331357, 8.853035], [5.207294, 5.88656, 8.074204], [3.478023, 7.455307, 7.272919], [3.478687, 5.119789, 6.505445], [5.217615, 6.662764, 5.767941], [5.221216, 4.368537, 4.9481], [5.295787, 2.002761, 14.035459], [6.944354, 3.588596, 14.603429], [5.19845, 5.069807, 15.417508], [5.200164, 2.775134, 16.261946], [6.941588, 4.304023, 16.95099], [3.462173, 2.01908, 17.800727], [5.231776, 2.053305, 0.867281], [6.968949, 3.616681, 1.383326], [6.964293, 1.22788, 2.482301], [5.221304, 2.019264, 4.114958], [5.219543, 7.467599, 3.564773], [3.469729, 8.278386, 12.910654], [5.307225, 2.016682, 11.802594], [6.952294, 3.605374, 11.189725], [6.953429, 1.195691, 10.359395], [5.210817, 2.793187, 9.579427], [5.212762, 8.229193, 8.819515], [6.955633, 2.005242, 8.064288], [5.216597, 3.567793, 7.268836], [5.219079, 1.233691, 6.494235], [6.957724, 2.778583, 5.761694], [6.958652, 0.4787, 4.949855], [6.943676, 5.878374, 14.014715], [1.693798, 7.408278, 14.652578], [6.943092, 8.958568, 15.469187], [6.94215, 6.641248, 16.2889], [1.72857, 8.196556, 16.965872], [5.192759, 5.888053, 17.766556], [6.968434, 5.940692, 0.86889], [1.750251, 7.501436, 1.39655], [1.751081, 5.113557, 2.479728], [6.959801, 5.906721, 4.115914], [6.959318, 3.580565, 3.554375], [5.226811, 4.339451, 12.908375], [6.952938, 5.891876, 11.817031], [1.703309, 7.427511, 11.147973], [1.743375, 5.085455, 10.405752], [6.954297, 6.656201, 9.550444], [6.955003, 4.336061, 8.83079], [1.747084, 5.886562, 8.074227], [6.956527, 7.455072, 7.265955], [6.957155, 5.121002, 6.502245], [1.74096, 6.662781, 5.76791], [1.739354, 4.368488, 4.948062]]}}, {"cell": "Σ5(210) tilt boundary with one Sc", "site": "in place of one Ni, 0.5 Å from site 2, 15 neighbours at 2.48–3.11 Å and the next at 3.45, -0.2 µB", "energy_from_the_grain_eV": -0.999, "dft_version": "0.2.0", "k_mesh": [5, 4, 2], "energy_eV": -510672.43964990467, "stress_GPa": [[0.5635, -0.0016, -0.1414], [-0.0016, 1.3283, -0.7458], [-0.1414, -0.7458, -1.2878]], "total_site_moment_bohr_magnetons": 69.18, "start_made_by": "relaxation in the learned potential PET-OMat", "start_angstrom": {"symbols": ["Ni", "Ni", "Ni", "Ni", "Ni", "Ni", "Ni", "Ni", "Ni", "Ni", "Ni", "Ni", "Ni", "Ni", "Ni", "Ni", "Ni", "Ni", "Ni", "Ni", "Ni", "Ni", "Ni", "Ni", "Ni", "Ni", "Ni", "Ni", "Ni", "Ni", "Ni", "Sc", "Ni", "Ni", "Ni", "Ni", "Ni", "Ni", "Ni", "Ni", "Ni", "Ni", "Ni", "Ni", "Ni", "Ni", "Ni", "Ni", "Ni", "Ni", "Ni", "Ni", "Ni", "Ni", "Ni", "Ni", "Ni", "Ni", "Ni", "Ni", "Ni", "Ni", "Ni", "Ni", "Ni", "Ni", "Ni", "Ni", "Ni", "Ni", "Ni", "Ni", "Ni", "Ni", "Ni", "Ni", "Ni", "Ni", "Ni", "Ni", "Ni", "Ni", "Ni", "Ni", "Ni", "Ni", "Ni", "Ni"], "cell": [[6.9568, 0.0, 0.0], [0.0, 7.777939, 0.0], [-0.028987, 1.490772, 17.769768]], "positions": [[1.725082, 1.862609, 14.019209], [3.465428, 3.426843, 14.517033], [1.727826, 4.953401, 15.386232], [1.72937, 2.646517, 16.23013], [3.462597, 4.174682, 16.911211], [6.94025, 1.879617, 17.773656], [1.780539, 1.904961, 0.821493], [3.489713, 3.488115, 1.381648], [3.484748, 1.137087, 2.502802], [1.726126, 2.124541, 4.180715], [1.579659, 7.681565, 3.593079], [6.947524, 8.23278, 12.915712], [1.733761, 2.064103, 11.845861], [3.474192, 3.62454, 11.250455], [3.475711, 1.27892, 10.442292], [1.734314, 2.875289, 9.621652], [1.742824, 8.310258, 8.886347], [3.477612, 2.097303, 8.12234], [1.743654, 3.673401, 7.307232], [1.760979, 1.335867, 6.563864], [3.479175, 2.905029, 5.808553], [3.480334, 0.600224, 4.975061], [3.465057, 5.758201, 14.003704], [5.20692, 7.319037, 14.524845], [3.464063, 8.849923, 15.406789], [3.463184, 6.538381, 16.206974], [5.198511, 8.072195, 16.924633], [1.723942, 5.747831, 17.71629], [3.489891, 5.787467, 0.809837], [5.220852, 7.322902, 1.428638], [5.346835, 4.94546, 2.371627], [3.484583, 6.088229, 3.684383], [3.480004, 3.558403, 3.561255], [1.73125, 4.344226, 12.902994], [3.474852, 5.950093, 11.833786], [5.213549, 7.512581, 11.260238], [5.216899, 5.172107, 10.428269], [3.47639, 6.761173, 9.615002], [3.477102, 4.426007, 8.879079], [5.212214, 5.984877, 8.092344], [3.478536, 7.54299, 7.290019], [3.479252, 5.232585, 6.503133], [5.223772, 6.768054, 5.773382], [5.216537, 4.451232, 4.959654], [5.204629, 1.862551, 14.019269], [6.943849, 3.424057, 14.511317], [5.200623, 4.953281, 15.386276], [5.197413, 2.646757, 16.23021], [6.941543, 4.168368, 16.890132], [3.462067, 1.854845, 17.767285], [5.198381, 1.905035, 0.821923], [6.967827, 3.432696, 1.335273], [6.964766, 1.299212, 2.435051], [5.235807, 2.12667, 4.181199], [5.384248, 7.686397, 3.593603], [3.469232, 8.232019, 12.91488], [5.216143, 2.064324, 11.845919], [6.952757, 3.626428, 11.250264], [6.954124, 1.278878, 10.438652], [5.218302, 2.875313, 9.621643], [5.211114, 8.310378, 8.886349], [6.955971, 2.094552, 8.113989], [5.213223, 3.673187, 7.307017], [5.197353, 1.335956, 6.563285], [6.958514, 2.882284, 5.818889], [6.959544, 0.600274, 5.102036], [6.94313, 5.75015, 14.008375], [1.723864, 7.318954, 14.524565], [6.942542, 8.855248, 15.415718], [6.941806, 6.539702, 16.206362], [1.726804, 8.072047, 16.924657], [5.199825, 5.747369, 17.715417], [6.967722, 5.811539, 0.76214], [1.759218, 7.322955, 1.427933], [1.624487, 4.946325, 2.374008], [6.958645, 5.96179, 4.111508], [6.96017, 3.623058, 3.566777], [5.207332, 4.343953, 12.903097], [6.953457, 5.95081, 11.840118], [1.734984, 7.512536, 11.260107], [1.734594, 5.172069, 10.428128], [6.954567, 6.759108, 9.623842], [6.955384, 4.428336, 8.864818], [1.742937, 5.984878, 8.09243], [6.956721, 7.54965, 7.342779], [6.957228, 5.22547, 6.517787], [1.73538, 6.767631, 5.773637], [1.74438, 4.451733, 4.959721]]}, "relaxed_by_dft_angstrom": {"symbols": ["Ni", "Ni", "Ni", "Ni", "Ni", "Ni", "Ni", "Ni", "Ni", "Ni", "Ni", "Ni", "Ni", "Ni", "Ni", "Ni", "Ni", "Ni", "Ni", "Ni", "Ni", "Ni", "Ni", "Ni", "Ni", "Ni", "Ni", "Ni", "Ni", "Ni", "Ni", "Sc", "Ni", "Ni", "Ni", "Ni", "Ni", "Ni", "Ni", "Ni", "Ni", "Ni", "Ni", "Ni", "Ni", "Ni", "Ni", "Ni", "Ni", "Ni", "Ni", "Ni", "Ni", "Ni", "Ni", "Ni", "Ni", "Ni", "Ni", "Ni", "Ni", "Ni", "Ni", "Ni", "Ni", "Ni", "Ni", "Ni", "Ni", "Ni", "Ni", "Ni", "Ni", "Ni", "Ni", "Ni", "Ni", "Ni", "Ni", "Ni", "Ni", "Ni", "Ni", "Ni", "Ni", "Ni", "Ni", "Ni"], "cell": [[6.9568, 0.0, 0.0], [0.0, 7.777939, 0.0], [-0.028987, 1.490772, 17.769768]], "positions": [[1.725353, 1.876, 14.017883], [3.465346, 3.440301, 14.517052], [1.726589, 4.963058, 15.387886], [1.728122, 2.650673, 16.231449], [3.462518, 4.17962, 16.91101], [6.940053, 1.886503, 17.770262], [1.782525, 1.918343, 0.820627], [3.490094, 3.499244, 1.380819], [3.485594, 1.137294, 2.491562], [1.71955, 2.115759, 4.171943], [1.581063, 7.669829, 3.591995], [6.947616, 8.229702, 12.915214], [1.732176, 2.054918, 11.843476], [3.47421, 3.61416, 11.256573], [3.475391, 1.272456, 10.443574], [1.735861, 2.873373, 9.622334], [1.741796, 8.308771, 8.885278], [3.477631, 2.093125, 8.121978], [1.742484, 3.668326, 7.308381], [1.760639, 1.333602, 6.560064], [3.479547, 2.902037, 5.808027], [3.480604, 0.599146, 4.974246], [3.464987, 5.768949, 14.00459], [5.205076, 7.331567, 14.526724], [3.464151, 8.857503, 15.40414], [3.463019, 6.541124, 16.212407], [5.197846, 8.075168, 16.922635], [1.721236, 5.755599, 17.722698], [3.489713, 5.8053, 0.811011], [5.224594, 7.336966, 1.422902], [5.357192, 4.952345, 2.35953], [3.484062, 6.080979, 3.674723], [3.480727, 3.534595, 3.560703], [1.729628, 4.342459, 12.904369], [3.474983, 5.94225, 11.833728], [5.213407, 7.502201, 11.260885], [5.217114, 5.165095, 10.431132], [3.476272, 6.758327, 9.61527], [3.476883, 4.421813, 8.885531], [5.213256, 5.980573, 8.096381], [3.478445, 7.539199, 7.288554], [3.479197, 5.227425, 6.512453], [5.227399, 6.765337, 5.780648], [5.212918, 4.441657, 4.961093], [5.20475, 1.876044, 14.017893], [6.943828, 3.43773, 14.511604], [5.20179, 4.963028, 15.387746], [5.198056, 2.650721, 16.231406], [6.941156, 4.171363, 16.892459], [3.461654, 1.862086, 17.763532], [5.19623, 1.918285, 0.820278], [6.967812, 3.430995, 1.338228], [6.964003, 1.289753, 2.427135], [5.243102, 2.116832, 4.171469], [5.382988, 7.672244, 3.592245], [3.469326, 8.23161, 12.912593], [5.217646, 2.05497, 11.843494], [6.952636, 3.615975, 11.253123], [6.953785, 1.273604, 10.439193], [5.216754, 2.873365, 9.622321], [5.211927, 8.308754, 8.885166], [6.955934, 2.090918, 8.115241], [5.214425, 3.668246, 7.308464], [5.197625, 1.333572, 6.559699], [6.958141, 2.87127, 5.816476], [6.959322, 0.594016, 5.09422], [6.943466, 5.766246, 14.010142], [1.725524, 7.331595, 14.526823], [6.942564, 8.861693, 15.412265], [6.941586, 6.545467, 16.212927], [1.727331, 8.075106, 16.922851], [5.202125, 5.755664, 17.722005], [6.9681, 5.824046, 0.766333], [1.75558, 7.33694, 1.422974], [1.61475, 4.951946, 2.36177], [6.959242, 5.958714, 4.125355], [6.960624, 3.626699, 3.571079], [5.209107, 4.342543, 12.904333], [6.953273, 5.942268, 11.83942], [1.73498, 7.502141, 11.261001], [1.733762, 5.165057, 10.431249], [6.954669, 6.758396, 9.624954], [6.955385, 4.426302, 8.867266], [1.741893, 5.980515, 8.096408], [6.956783, 7.547138, 7.343406], [6.957378, 5.21622, 6.519702], [1.731904, 6.765229, 5.780734], [1.748435, 4.442398, 4.961117]]}}, {"cell": "clean Σ9(221) tilt boundary", "dft_version": "0.2.0", "k_mesh": [5, 5, 2], "energy_eV": -561138.5082560682, "stress_GPa": [[1.4584, -0.0, 0.0], [-0.0, -0.1694, -0.0], [0.0, -0.0, -0.5328]], "total_site_moment_bohr_magnetons": 76.3, "start_made_by": "relaxation in the learned potential PET-OMat", "start_angstrom": {"symbols": ["Ni", "Ni", "Ni", "Ni", "Ni", "Ni", "Ni", "Ni", "Ni", "Ni", "Ni", "Ni", "Ni", "Ni", "Ni", "Ni", "Ni", "Ni", "Ni", "Ni", "Ni", "Ni", "Ni", "Ni", "Ni", "Ni", "Ni", "Ni", "Ni", "Ni", "Ni", "Ni", "Ni", "Ni", "Ni", "Ni", "Ni", "Ni", "Ni", "Ni", "Ni", "Ni", "Ni", "Ni", "Ni", "Ni", "Ni", "Ni", "Ni", "Ni", "Ni", "Ni", "Ni", "Ni", "Ni", "Ni", "Ni", "Ni", "Ni", "Ni", "Ni", "Ni", "Ni", "Ni", "Ni", "Ni", "Ni", "Ni", "Ni", "Ni", "Ni", "Ni", "Ni", "Ni", "Ni", "Ni", "Ni", "Ni", "Ni", "Ni", "Ni", "Ni", "Ni", "Ni", "Ni", "Ni", "Ni", "Ni", "Ni", "Ni", "Ni", "Ni", "Ni", "Ni", "Ni", "Ni"], "cell": [[7.378801, -0.0, -0.0], [0.0, 7.378801, -0.0], [0.0, 0.0, 19.057389]], "positions": [[3.07473, 4.954453, 14.376013], [4.304531, 1.265053, 15.427289], [3.07473, 3.251976, 15.909833], [4.304531, 5.379614, 16.408877], [3.07473, 7.372618, 17.054974], [4.304531, 2.057032, 17.678856], [3.07473, 4.133414, 18.191449], [4.304531, 6.157367, 18.790021], [0.61513, 0.814702, 0.331964], [1.84493, 2.904012, 0.885254], [0.61513, 4.940148, 1.484586], [1.84493, 6.964101, 2.083158], [0.61513, 1.661682, 2.595752], [1.84493, 3.724896, 3.219634], [0.61513, 5.717901, 3.86573], [1.84493, 0.466738, 4.364774], [1.84493, 6.941376, 13.893469], [3.07473, 1.690213, 13.394425], [1.84493, 3.683218, 12.748328], [3.07473, 5.746432, 12.124446], [1.84493, 0.444014, 11.611853], [3.07473, 2.467966, 11.013281], [1.84493, 4.504102, 10.413949], [3.07473, 6.593412, 9.860659], [1.84493, 1.250748, 9.261327], [3.07473, 3.2747, 8.662755], [1.84493, 5.351082, 8.150161], [3.07473, 0.035496, 7.526279], [1.84493, 2.0285, 6.880183], [3.07473, 4.156139, 6.381139], [1.84493, 6.143061, 5.898594], [3.07473, 2.453661, 4.847318], [5.534331, 4.954453, 14.376013], [6.764131, 1.265053, 15.427289], [5.534331, 3.251976, 15.909833], [6.764131, 5.379614, 16.408877], [5.534331, 7.372618, 17.054974], [6.764131, 2.057032, 17.678856], [5.534331, 4.133414, 18.191449], [6.764131, 6.157367, 18.790021], [3.07473, 0.814702, 0.331964], [4.304531, 2.904012, 0.885254], [3.07473, 4.940148, 1.484586], [4.304531, 6.964101, 2.083158], [3.07473, 1.661682, 2.595752], [4.304531, 3.724896, 3.219634], [3.07473, 5.717901, 3.86573], [4.304531, 0.466738, 4.364774], [4.304531, 6.941376, 13.893469], [5.534331, 1.690213, 13.394425], [4.304531, 3.683218, 12.748328], [5.534331, 5.746432, 12.124446], [4.304531, 0.444014, 11.611853], [5.534331, 2.467966, 11.013281], [4.304531, 4.504102, 10.413949], [5.534331, 6.593412, 9.860659], [4.304531, 1.250748, 9.261327], [5.534331, 3.2747, 8.662755], [4.304531, 5.351082, 8.150161], [5.534331, 0.035496, 7.526279], [4.304531, 2.0285, 6.880183], [5.534331, 4.156139, 6.381139], [4.304531, 6.143061, 5.898594], [5.534331, 2.453661, 4.847318], [0.61513, 4.954453, 14.376013], [1.84493, 1.265053, 15.427289], [0.61513, 3.251976, 15.909833], [1.84493, 5.379614, 16.408877], [0.61513, 7.372618, 17.054974], [1.84493, 2.057032, 17.678856], [0.61513, 4.133414, 18.191449], [1.84493, 6.157367, 18.790021], [5.534331, 0.814702, 0.331964], [6.764131, 2.904012, 0.885254], [5.534331, 4.940148, 1.484586], [6.764131, 6.964101, 2.083158], [5.534331, 1.661682, 2.595752], [6.764131, 3.724896, 3.219634], [5.534331, 5.717901, 3.86573], [6.764131, 0.466738, 4.364774], [6.764131, 6.941376, 13.893469], [0.61513, 1.690213, 13.394425], [6.764131, 3.683218, 12.748328], [0.61513, 5.746432, 12.124446], [6.764131, 0.444014, 11.611853], [0.61513, 2.467966, 11.013281], [6.764131, 4.504102, 10.413949], [0.61513, 6.593412, 9.860659], [6.764131, 1.250748, 9.261327], [0.61513, 3.2747, 8.662755], [6.764131, 5.351082, 8.150161], [0.61513, 0.035496, 7.526279], [6.764131, 2.0285, 6.880183], [0.61513, 4.156139, 6.381139], [6.764131, 6.143061, 5.898594], [0.61513, 2.453661, 4.847318]]}, "relaxed_by_dft_angstrom": {"symbols": ["Ni", "Ni", "Ni", "Ni", "Ni", "Ni", "Ni", "Ni", "Ni", "Ni", "Ni", "Ni", "Ni", "Ni", "Ni", "Ni", "Ni", "Ni", "Ni", "Ni", "Ni", "Ni", "Ni", "Ni", "Ni", "Ni", "Ni", "Ni", "Ni", "Ni", "Ni", "Ni", "Ni", "Ni", "Ni", "Ni", "Ni", "Ni", "Ni", "Ni", "Ni", "Ni", "Ni", "Ni", "Ni", "Ni", "Ni", "Ni", "Ni", "Ni", "Ni", "Ni", "Ni", "Ni", "Ni", "Ni", "Ni", "Ni", "Ni", "Ni", "Ni", "Ni", "Ni", "Ni", "Ni", "Ni", "Ni", "Ni", "Ni", "Ni", "Ni", "Ni", "Ni", "Ni", "Ni", "Ni", "Ni", "Ni", "Ni", "Ni", "Ni", "Ni", "Ni", "Ni", "Ni", "Ni", "Ni", "Ni", "Ni", "Ni", "Ni", "Ni", "Ni", "Ni", "Ni", "Ni"], "cell": [[7.378801, 0.0, 0.0], [0.0, 7.378801, 0.0], [0.0, 0.0, 19.057389]], "positions": [[3.07473, 4.957067, 14.374823], [4.304531, 1.267666, 15.428479], [3.07473, 3.258985, 15.918489], [4.304531, 5.375549, 16.419784], [3.07473, 7.376169, 17.06123], [4.304531, 2.056796, 17.678115], [3.07473, 4.130511, 18.196071], [4.304531, 6.160526, 18.795124], [0.61513, 0.817953, 0.330651], [1.84493, 2.90076, 0.886568], [0.61513, 4.936989, 1.479484], [1.84493, 6.967003, 2.078536], [0.61513, 1.661918, 2.596492], [1.84493, 3.721346, 3.213377], [0.61513, 5.721965, 3.854824], [1.84493, 0.459728, 4.356119], [1.84493, 6.948386, 13.884813], [3.07473, 1.686149, 13.383518], [1.84493, 3.686769, 12.742072], [3.07473, 5.746197, 12.125187], [1.84493, 0.441111, 11.607231], [3.07473, 2.471125, 11.008178], [1.84493, 4.507354, 10.415262], [3.07473, 6.590161, 9.859345], [1.84493, 1.247589, 9.266429], [3.07473, 3.277603, 8.667377], [1.84493, 5.351318, 8.149421], [3.07473, 0.031945, 7.532536], [1.84493, 2.032565, 6.891089], [3.07473, 4.149129, 6.389794], [1.84493, 6.140448, 5.899784], [3.07473, 2.451047, 4.846129], [5.534331, 4.957067, 14.374823], [6.764131, 1.267666, 15.428479], [5.534331, 3.258985, 15.918489], [6.764131, 5.375549, 16.419784], [5.534331, 7.376169, 17.06123], [6.764131, 2.056796, 17.678115], [5.534331, 4.130511, 18.196071], [6.764131, 6.160526, 18.795124], [3.07473, 0.817953, 0.330651], [4.304531, 2.90076, 0.886568], [3.07473, 4.936989, 1.479484], [4.304531, 6.967003, 2.078536], [3.07473, 1.661918, 2.596492], [4.304531, 3.721346, 3.213377], [3.07473, 5.721965, 3.854824], [4.304531, 0.459728, 4.356119], [4.304531, 6.948386, 13.884813], [5.534331, 1.686149, 13.383518], [4.304531, 3.686769, 12.742072], [5.534331, 5.746197, 12.125187], [4.304531, 0.441111, 11.607231], [5.534331, 2.471125, 11.008178], [4.304531, 4.507354, 10.415262], [5.534331, 6.590161, 9.859345], [4.304531, 1.247589, 9.266429], [5.534331, 3.277603, 8.667377], [4.304531, 5.351318, 8.149421], [5.534331, 0.031945, 7.532536], [4.304531, 2.032565, 6.891089], [5.534331, 4.149129, 6.389794], [4.304531, 6.140448, 5.899784], [5.534331, 2.451047, 4.846129], [0.61513, 4.957067, 14.374823], [1.84493, 1.267666, 15.428479], [0.61513, 3.258985, 15.918489], [1.84493, 5.375549, 16.419784], [0.61513, 7.376169, 17.06123], [1.84493, 2.056796, 17.678115], [0.61513, 4.130511, 18.196071], [1.84493, 6.160526, 18.795124], [5.534331, 0.817953, 0.330651], [6.764131, 2.90076, 0.886568], [5.534331, 4.936989, 1.479484], [6.764131, 6.967003, 2.078536], [5.534331, 1.661918, 2.596492], [6.764131, 3.721346, 3.213377], [5.534331, 5.721965, 3.854824], [6.764131, 0.459728, 4.356119], [6.764131, 6.948386, 13.884813], [0.61513, 1.686149, 13.383518], [6.764131, 3.686769, 12.742072], [0.61513, 5.746197, 12.125187], [6.764131, 0.441111, 11.607231], [0.61513, 2.471125, 11.008178], [6.764131, 4.507354, 10.415262], [0.61513, 6.590161, 9.859345], [6.764131, 1.247589, 9.266429], [0.61513, 3.277603, 8.667377], [6.764131, 5.351318, 8.149421], [0.61513, 0.031945, 7.532536], [6.764131, 2.032565, 6.891089], [0.61513, 4.149129, 6.389794], [6.764131, 6.140448, 5.899784], [0.61513, 2.451047, 4.846129]]}}, {"cell": "Σ9(221) tilt boundary with one Sc", "site": "in place of one Ni, 0.4 Å from site 2, with like sites only 2.46 Å apart, 15 neighbours at 2.33–3.22 Å and the next at 3.51", "energy_from_the_grain_eV": -0.929, "dft_version": "0.2.0", "k_mesh": [5, 5, 2], "energy_eV": -557435.3939169158, "stress_GPa": [[0.3147, -0.0, -0.0], [-0.0, -1.5782, 0.2495], [-0.0, 0.2495, -1.8873]], "total_site_moment_bohr_magnetons": 73.62, "start_made_by": "relaxation in the learned potential PET-OMat", "start_angstrom": {"symbols": ["Ni", "Ni", "Ni", "Ni", "Ni", "Ni", "Ni", "Ni", "Ni", "Ni", "Ni", "Ni", "Ni", "Ni", "Ni", "Ni", "Ni", "Ni", "Ni", "Ni", "Ni", "Ni", "Ni", "Ni", "Ni", "Ni", "Ni", "Ni", "Ni", "Ni", "Ni", "Ni", "Ni", "Ni", "Ni", "Ni", "Ni", "Ni", "Ni", "Ni", "Ni", "Ni", "Ni", "Ni", "Ni", "Ni", "Ni", "Ni", "Ni", "Ni", "Ni", "Ni", "Ni", "Ni", "Ni", "Ni", "Ni", "Ni", "Ni", "Ni", "Ni", "Ni", "Ni", "Ni", "Ni", "Ni", "Sc", "Ni", "Ni", "Ni", "Ni", "Ni", "Ni", "Ni", "Ni", "Ni", "Ni", "Ni", "Ni", "Ni", "Ni", "Ni", "Ni", "Ni", "Ni", "Ni", "Ni", "Ni", "Ni", "Ni", "Ni", "Ni", "Ni", "Ni", "Ni", "Ni"], "cell": [[7.378801, 0.0, 0.0], [0.0, 7.378801, 0.0], [0.0, 0.0, 19.057389]], "positions": [[3.054989, 4.986371, 14.40545], [4.305475, 1.187592, 15.483293], [3.113196, 3.208176, 15.926865], [4.305475, 5.351828, 16.448837], [3.095399, 7.350952, 17.162259], [4.305475, 2.032218, 17.719107], [3.068164, 4.099042, 18.200524], [4.305475, 6.111812, 18.848452], [0.616074, 0.802661, 0.352692], [1.843313, 2.885618, 0.892081], [0.616074, 4.911262, 1.517896], [1.843662, 6.946083, 2.106647], [0.616074, 1.651474, 2.605359], [1.846288, 3.700195, 3.236396], [0.616074, 5.698798, 3.88205], [1.844979, 0.453701, 4.359935], [1.904725, 7.017562, 13.719952], [3.072124, 1.770729, 13.449679], [1.822213, 3.740245, 12.777197], [3.084635, 5.754539, 12.098551], [1.85907, 0.488572, 11.539857], [3.073178, 2.520242, 11.032709], [1.846959, 4.535074, 10.400027], [3.082058, 6.617416, 9.846413], [1.847726, 1.289887, 9.25597], [3.076154, 3.30699, 8.665737], [1.847758, 5.374178, 8.13821], [3.077895, 0.062948, 7.536048], [1.84617, 2.063676, 6.901124], [3.076695, 4.165972, 6.375503], [1.847599, 6.160984, 5.910986], [3.077147, 2.434132, 4.865948], [5.55596, 4.986371, 14.40545], [6.72085, 1.058311, 15.458566], [5.497754, 3.208176, 15.926865], [6.751076, 5.388576, 16.463056], [5.515551, 7.350952, 17.162259], [6.765755, 2.033697, 17.680981], [5.542785, 4.099042, 18.200524], [6.767421, 6.121151, 18.844067], [3.077178, 0.792792, 0.378147], [4.305475, 2.886972, 0.909007], [3.073213, 4.908414, 1.51211], [4.305475, 6.943171, 2.110451], [3.074756, 1.652466, 2.615317], [4.305475, 3.703746, 3.239754], [3.075651, 5.70195, 3.881161], [4.305475, 0.45218, 4.36329], [4.305475, 6.963457, 13.862703], [5.538825, 1.770729, 13.449679], [4.305475, 3.736948, 12.758363], [5.526314, 5.754539, 12.098551], [4.305475, 0.487042, 11.630134], [5.537772, 2.520242, 11.032709], [4.305475, 4.528373, 10.402393], [5.528892, 6.617416, 9.846413], [4.305475, 1.286099, 9.28873], [5.534796, 3.30699, 8.665737], [4.305475, 5.371955, 8.143346], [5.533055, 0.062948, 7.536048], [4.305475, 2.06073, 6.911108], [5.534255, 4.165972, 6.375503], [4.305475, 6.159976, 5.914072], [5.533803, 2.434132, 4.865948], [0.616074, 5.24733, 14.363746], [1.8901, 1.058311, 15.458566], [0.616074, 3.197835, 15.502665], [1.859873, 5.388576, 16.463056], [0.616074, 7.352616, 17.135994], [1.845195, 2.033697, 17.680981], [0.616074, 4.101772, 18.180106], [1.843529, 6.121151, 18.844067], [5.533771, 0.792792, 0.378147], [6.767636, 2.885618, 0.892081], [5.537737, 4.908414, 1.51211], [6.767287, 6.946083, 2.106647], [5.536193, 1.652466, 2.615317], [6.764661, 3.700195, 3.236396], [5.535298, 5.70195, 3.881161], [6.76597, 0.453701, 4.359935], [6.706224, 7.017562, 13.719952], [0.616074, 1.644431, 13.330861], [6.788736, 3.740245, 12.777197], [0.616074, 5.787256, 12.058082], [6.75188, 0.488572, 11.539857], [0.616074, 2.520275, 11.007448], [6.76399, 4.535074, 10.400027], [0.616074, 6.623926, 9.820164], [6.763223, 1.289887, 9.25597], [0.616074, 3.311713, 8.660163], [6.763192, 5.374178, 8.13821], [0.616074, 0.065276, 7.521372], [6.76478, 2.063676, 6.901124], [0.616074, 4.167599, 6.370357], [6.76335, 6.160984, 5.910986], [0.616074, 2.433947, 4.860808]]}, "relaxed_by_dft_angstrom": {"symbols": ["Ni", "Ni", "Ni", "Ni", "Ni", "Ni", "Ni", "Ni", "Ni", "Ni", "Ni", "Ni", "Ni", "Ni", "Ni", "Ni", "Ni", "Ni", "Ni", "Ni", "Ni", "Ni", "Ni", "Ni", "Ni", "Ni", "Ni", "Ni", "Ni", "Ni", "Ni", "Ni", "Ni", "Ni", "Ni", "Ni", "Ni", "Ni", "Ni", "Ni", "Ni", "Ni", "Ni", "Ni", "Ni", "Ni", "Ni", "Ni", "Ni", "Ni", "Ni", "Ni", "Ni", "Ni", "Ni", "Ni", "Ni", "Ni", "Ni", "Ni", "Ni", "Ni", "Ni", "Ni", "Ni", "Ni", "Sc", "Ni", "Ni", "Ni", "Ni", "Ni", "Ni", "Ni", "Ni", "Ni", "Ni", "Ni", "Ni", "Ni", "Ni", "Ni", "Ni", "Ni", "Ni", "Ni", "Ni", "Ni", "Ni", "Ni", "Ni", "Ni", "Ni", "Ni", "Ni", "Ni"], "cell": [[7.378801, 0.0, 0.0], [0.0, 7.378801, 0.0], [0.0, 0.0, 19.057389]], "positions": [[3.055429, 4.985634, 14.406854], [4.305475, 1.203308, 15.478149], [3.118092, 3.217382, 15.943005], [4.305475, 5.350254, 16.453313], [3.098389, 7.356574, 17.15446], [4.305475, 2.034757, 17.722603], [3.066898, 4.103626, 18.209748], [4.305475, 6.117869, 18.845803], [0.616074, 0.800364, 0.34806], [1.841762, 2.882447, 0.896277], [0.616074, 4.916733, 1.516425], [1.843581, 6.946395, 2.106894], [0.616074, 1.646315, 2.605507], [1.845669, 3.699346, 3.233787], [0.616074, 5.697781, 3.880315], [1.844992, 0.454476, 4.363891], [1.893066, 7.009928, 13.735723], [3.073554, 1.759051, 13.435335], [1.826413, 3.736524, 12.770392], [3.085372, 5.758939, 12.100535], [1.860692, 0.485136, 11.545955], [3.073708, 2.516812, 11.028672], [1.845746, 4.534556, 10.400472], [3.081523, 6.618313, 9.845293], [1.848337, 1.28803, 9.254055], [3.076013, 3.306614, 8.664588], [1.847112, 5.376075, 8.139913], [3.0777, 0.062805, 7.533971], [1.846166, 2.0649, 6.899561], [3.076406, 4.167505, 6.377579], [1.847609, 6.159447, 5.909772], [3.076418, 2.437109, 4.864602], [5.555521, 4.985634, 14.406854], [6.709221, 1.062624, 15.45255], [5.492857, 3.217382, 15.943005], [6.749263, 5.391493, 16.461764], [5.512561, 7.356574, 17.15446], [6.765672, 2.037483, 17.686764], [5.544052, 4.103626, 18.209748], [6.765504, 6.127872, 18.838678], [3.078782, 0.790556, 0.377781], [4.305475, 2.884984, 0.911594], [3.072079, 4.910161, 1.512178], [4.305475, 6.942623, 2.112286], [3.074661, 1.649201, 2.61682], [4.305475, 3.703204, 3.237166], [3.075767, 5.699852, 3.882304], [4.305475, 0.453569, 4.369079], [4.305475, 6.96388, 13.869241], [5.537396, 1.759051, 13.435335], [4.305475, 3.735965, 12.756393], [5.525578, 5.758939, 12.100535], [4.305475, 0.483182, 11.622678], [5.537242, 2.516812, 11.028672], [4.305475, 4.528951, 10.403671], [5.529427, 6.618313, 9.845293], [4.305475, 1.285075, 9.281974], [5.534937, 3.306614, 8.664588], [4.305475, 5.372319, 8.14375], [5.533249, 0.062805, 7.533971], [4.305475, 2.061288, 6.907985], [5.534543, 4.167505, 6.377579], [4.305475, 6.158571, 5.913368], [5.534532, 2.437109, 4.864602], [0.616074, 5.225754, 14.359268], [1.901728, 1.062624, 15.45255], [0.616074, 3.185801, 15.4887], [1.861686, 5.391493, 16.461764], [0.616074, 7.356244, 17.120852], [1.845277, 2.037483, 17.686764], [0.616074, 4.110835, 18.188942], [1.845445, 6.127872, 18.838678], [5.532167, 0.790556, 0.377781], [6.769187, 2.882447, 0.896277], [5.53887, 4.910161, 1.512178], [6.767369, 6.946395, 2.106894], [5.536288, 1.649201, 2.61682], [6.765281, 3.699346, 3.233787], [5.535182, 5.699852, 3.882304], [6.765958, 0.454476, 4.363891], [6.717884, 7.009928, 13.735723], [0.616074, 1.64601, 13.333681], [6.784537, 3.736524, 12.770392], [0.616074, 5.786041, 12.059338], [6.750258, 0.485136, 11.545955], [0.616074, 2.512394, 11.006918], [6.765203, 4.534556, 10.400472], [0.616074, 6.625562, 9.825149], [6.762612, 1.28803, 9.254055], [0.616074, 3.309839, 8.660984], [6.763837, 5.376075, 8.139913], [0.616074, 0.064937, 7.521134], [6.764783, 2.0649, 6.899561], [0.616074, 4.168668, 6.373467], [6.76334, 6.159447, 5.909772], [0.616074, 2.436741, 4.859611]]}}, {"cell": "Σ9(221) tilt boundary with one Sc", "site": "in place of one Ni, 0.3 Å from site 3, with like sites only 2.46 Å apart, 13 neighbours at 2.46–3.04 Å and the next at 3.58, -0.2 µB", "energy_from_the_grain_eV": -0.471, "dft_version": "0.2.0", "k_mesh": [5, 5, 2], "energy_eV": -557434.9165272324, "stress_GPa": [[-0.0651, -0.0, -0.0], [-0.0, -1.1252, 0.6017], [-0.0, 0.6017, -2.4213]], "total_site_moment_bohr_magnetons": 73.74, "start_made_by": "relaxation in the learned potential PET-OMat", "start_angstrom": {"symbols": ["Ni", "Ni", "Ni", "Ni", "Ni", "Ni", "Ni", "Ni", "Ni", "Ni", "Ni", "Ni", "Ni", "Ni", "Ni", "Ni", "Ni", "Ni", "Ni", "Ni", "Ni", "Ni", "Ni", "Ni", "Ni", "Ni", "Ni", "Ni", "Sc", "Ni", "Ni", "Ni", "Ni", "Ni", "Ni", "Ni", "Ni", "Ni", "Ni", "Ni", "Ni", "Ni", "Ni", "Ni", "Ni", "Ni", "Ni", "Ni", "Ni", "Ni", "Ni", "Ni", "Ni", "Ni", "Ni", "Ni", "Ni", "Ni", "Ni", "Ni", "Ni", "Ni", "Ni", "Ni", "Ni", "Ni", "Ni", "Ni", "Ni", "Ni", "Ni", "Ni", "Ni", "Ni", "Ni", "Ni", "Ni", "Ni", "Ni", "Ni", "Ni", "Ni", "Ni", "Ni", "Ni", "Ni", "Ni", "Ni", "Ni", "Ni", "Ni", "Ni", "Ni", "Ni", "Ni", "Ni"], "cell": [[7.378801, 0.0, 0.0], [0.0, 7.378801, 0.0], [0.0, 0.0, 19.057389]], "positions": [[3.077066, 4.928865, 14.385327], [4.307469, 1.300442, 15.423215], [3.077536, 3.278056, 15.942268], [4.306089, 5.41596, 16.406524], [3.075733, 7.412741, 17.043972], [4.307681, 2.085978, 17.679002], [3.077254, 4.172166, 18.185209], [4.305048, 6.208747, 18.777314], [0.613945, 0.854749, 0.315024], [1.845874, 2.947995, 0.864215], [0.615846, 4.99505, 1.448997], [1.845874, 7.00281, 2.040704], [0.612554, 1.712057, 2.557425], [1.845874, 3.791471, 3.161265], [0.619588, 5.773928, 3.865458], [1.845874, 0.519695, 4.275138], [1.845874, 6.922193, 13.945096], [3.077367, 1.64653, 13.385462], [1.845874, 3.64518, 12.766184], [3.074279, 5.70338, 12.165249], [1.845874, 0.387018, 11.66311], [3.076803, 2.42794, 11.033617], [1.845874, 4.447633, 10.442502], [3.075727, 6.518309, 9.921445], [1.845874, 1.18164, 9.344707], [3.079119, 3.225175, 8.679179], [1.845874, 5.274832, 8.178454], [3.13089, -0.102267, 7.674937], [1.845874, 1.787925, 6.75492], [3.080588, 4.192827, 6.385448], [1.845874, 6.234063, 5.921647], [3.116271, 2.565602, 4.750866], [5.535275, 4.936608, 14.380691], [6.76308, 1.300442, 15.423215], [5.535275, 3.280198, 15.93657], [6.764461, 5.41596, 16.406524], [5.535275, 7.413546, 17.052763], [6.762869, 2.085978, 17.679002], [5.535275, 4.175589, 18.181529], [6.765501, 6.208747, 18.777314], [3.077804, 0.854749, 0.315024], [4.309906, 2.948396, 0.868198], [3.075903, 4.99505, 1.448997], [4.302109, 7.016626, 2.087217], [3.079195, 1.712057, 2.557425], [4.323224, 3.813111, 3.15354], [3.07216, 5.773928, 3.865458], [4.292783, 0.524567, 4.388545], [4.305049, 6.926825, 13.924991], [5.535275, 1.643015, 13.379451], [4.307081, 3.646563, 12.768802], [5.535275, 5.71553, 12.152252], [4.304517, 0.395544, 11.628257], [5.535275, 2.425666, 11.030645], [4.313157, 4.461552, 10.458101], [5.535275, 6.54567, 9.882029], [4.29903, 1.212545, 9.293107], [5.535275, 3.214858, 8.684406], [4.323763, 5.261347, 8.186207], [5.535275, -0.002795, 7.583075], [4.33483, 1.999928, 6.864178], [5.535275, 4.155449, 6.405333], [4.315248, 6.181179, 5.920361], [5.535275, 2.532848, 4.812021], [0.614682, 4.928865, 14.385327], [1.845874, 1.306798, 15.423552], [0.614213, 3.278056, 15.942268], [1.845874, 5.413081, 16.405785], [0.616016, 7.412741, 17.043972], [1.845874, 2.086758, 17.676212], [0.614495, 4.172166, 18.185209], [1.845874, 6.203509, 18.76744], [5.535275, 0.854647, 0.334214], [6.760643, 2.948396, 0.868198], [5.535275, 5.006668, 1.443922], [6.76844, 7.016626, 2.087217], [5.535275, 1.709989, 2.594539], [6.747326, 3.813111, 3.15354], [5.535275, 5.794626, 3.858515], [6.777767, 0.524567, 4.388545], [6.7655, 6.926825, 13.924991], [0.614381, 1.64653, 13.385462], [6.763469, 3.646563, 12.768802], [0.617469, 5.70338, 12.165249], [6.766032, 0.395544, 11.628257], [0.614945, 2.42794, 11.033617], [6.757393, 4.461552, 10.458101], [0.616021, 6.518309, 9.921445], [6.771519, 1.212545, 9.293107], [0.612629, 3.225175, 8.679179], [6.746786, 5.261347, 8.186207], [0.560858, -0.102267, 7.674937], [6.735719, 1.999928, 6.864178], [0.611161, 4.192827, 6.385448], [6.755302, 6.181179, 5.920361], [0.575477, 2.565602, 4.750866]]}, "relaxed_by_dft_angstrom": {"symbols": ["Ni", "Ni", "Ni", "Ni", "Ni", "Ni", "Ni", "Ni", "Ni", "Ni", "Ni", "Ni", "Ni", "Ni", "Ni", "Ni", "Ni", "Ni", "Ni", "Ni", "Ni", "Ni", "Ni", "Ni", "Ni", "Ni", "Ni", "Ni", "Sc", "Ni", "Ni", "Ni", "Ni", "Ni", "Ni", "Ni", "Ni", "Ni", "Ni", "Ni", "Ni", "Ni", "Ni", "Ni", "Ni", "Ni", "Ni", "Ni", "Ni", "Ni", "Ni", "Ni", "Ni", "Ni", "Ni", "Ni", "Ni", "Ni", "Ni", "Ni", "Ni", "Ni", "Ni", "Ni", "Ni", "Ni", "Ni", "Ni", "Ni", "Ni", "Ni", "Ni", "Ni", "Ni", "Ni", "Ni", "Ni", "Ni", "Ni", "Ni", "Ni", "Ni", "Ni", "Ni", "Ni", "Ni", "Ni", "Ni", "Ni", "Ni", "Ni", "Ni", "Ni", "Ni", "Ni", "Ni"], "cell": [[7.378801, 0.0, 0.0], [0.0, 7.378801, 0.0], [0.0, 0.0, 19.057389]], "positions": [[3.077084, 4.931588, 14.386957], [4.308154, 1.299909, 15.424407], [3.077378, 3.278366, 15.939333], [4.305901, 5.416006, 16.407985], [3.07554, 7.413906, 17.045445], [4.307556, 2.08899, 17.678431], [3.077408, 4.172466, 18.186498], [4.305574, 6.208406, 18.77878], [0.614474, 0.856871, 0.314674], [1.845874, 2.950337, 0.867582], [0.616842, 4.993891, 1.454819], [1.845874, 7.003842, 2.039063], [0.614145, 1.713719, 2.558965], [1.845874, 3.787125, 3.173868], [0.622116, 5.77409, 3.86389], [1.845874, 0.519217, 4.27615], [1.845874, 6.921836, 13.939735], [3.077256, 1.648231, 13.38668], [1.845874, 3.648143, 12.766664], [3.074443, 5.704907, 12.163194], [1.845874, 0.388221, 11.662753], [3.076335, 2.429809, 11.034502], [1.845874, 4.45019, 10.44316], [3.075505, 6.520041, 9.91826], [1.845874, 1.183901, 9.343815], [3.077593, 3.228694, 8.681348], [1.845874, 5.27787, 8.178692], [3.137118, -0.103457, 7.670105], [1.845874, 1.77853, 6.742898], [3.080654, 4.194398, 6.384682], [1.845874, 6.229712, 5.922918], [3.122888, 2.560847, 4.755567], [5.535275, 4.93959, 14.383132], [6.762396, 1.299909, 15.424407], [5.535275, 3.282076, 15.934276], [6.764649, 5.416006, 16.407985], [5.535275, 7.414297, 17.054554], [6.762993, 2.08899, 17.678431], [5.535275, 4.176703, 18.181737], [6.764975, 6.208406, 18.77878], [3.077275, 0.856871, 0.314674], [4.309807, 2.950096, 0.869086], [3.074906, 4.993891, 1.454819], [4.301833, 7.017752, 2.081793], [3.077603, 1.713719, 2.558965], [4.326494, 3.811071, 3.159336], [3.069632, 5.77409, 3.86389], [4.294909, 0.52056, 4.373795], [4.304184, 6.927802, 13.922545], [5.535275, 1.644572, 13.380559], [4.306948, 3.649078, 12.769865], [5.535275, 5.715925, 12.154574], [4.303381, 0.396864, 11.630417], [5.535275, 2.425598, 11.030936], [4.314912, 4.4618, 10.458998], [5.535275, 6.543457, 9.884239], [4.298964, 1.210877, 9.294379], [5.535275, 3.212849, 8.683782], [4.324355, 5.258106, 8.182497], [5.535275, -0.008844, 7.587093], [4.337321, 1.994505, 6.868692], [5.535275, 4.154555, 6.40233], [4.316114, 6.183695, 5.916478], [5.535275, 2.52105, 4.818816], [0.614665, 4.931588, 14.386957], [1.845874, 1.304285, 15.424525], [0.61437, 3.278366, 15.939333], [1.845874, 5.413202, 16.406992], [0.616209, 7.413906, 17.045445], [1.845874, 2.088801, 17.677144], [0.61434, 4.172466, 18.186498], [1.845874, 6.201775, 18.768724], [5.535275, 0.856958, 0.330175], [6.760743, 2.950096, 0.869086], [5.535275, 5.004347, 1.447124], [6.768716, 7.017752, 2.081793], [5.535275, 1.712413, 2.58933], [6.744056, 3.811071, 3.159336], [5.535275, 5.793243, 3.855624], [6.77564, 0.52056, 4.373795], [6.766366, 6.927802, 13.922545], [0.614493, 1.648231, 13.38668], [6.763601, 3.649078, 12.769865], [0.617305, 5.704907, 12.163194], [6.767169, 0.396864, 11.630417], [0.615413, 2.429809, 11.034502], [6.755637, 4.4618, 10.458998], [0.616243, 6.520041, 9.91826], [6.771585, 1.210877, 9.294379], [0.614156, 3.228694, 8.681348], [6.746194, 5.258106, 8.182497], [0.554631, -0.103457, 7.670105], [6.733228, 1.994505, 6.868692], [0.611094, 4.194398, 6.384682], [6.754435, 6.183695, 5.916478], [0.56886, 2.560847, 4.755567]]}}, {"cell": "Σ9(221) tilt boundary with one Sc", "site": "in place of one Ni, 0.3 Å from site 4, with like sites only 2.46 Å apart, 11 neighbours at 2.45–2.80 Å and the next at 3.10", "energy_from_the_grain_eV": -0.427, "dft_version": "0.2.0", "k_mesh": [5, 5, 2], "energy_eV": -557434.9074697045, "stress_GPa": [[-0.4628, -0.0, -0.0], [-0.0, -2.2599, 0.057], [-0.0, 0.057, -1.1526]], "total_site_moment_bohr_magnetons": 73.52, "start_made_by": "relaxation in the learned potential PET-OMat", "start_angstrom": {"symbols": ["Ni", "Ni", "Ni", "Ni", "Ni", "Ni", "Ni", "Ni", "Ni", "Ni", "Ni", "Ni", "Ni", "Ni", "Ni", "Ni", "Ni", "Ni", "Ni", "Ni", "Ni", "Ni", "Ni", "Ni", "Ni", "Ni", "Ni", "Ni", "Ni", "Ni", "Ni", "Ni", "Ni", "Ni", "Ni", "Ni", "Ni", "Ni", "Ni", "Ni", "Ni", "Ni", "Ni", "Ni", "Ni", "Ni", "Ni", "Ni", "Ni", "Ni", "Ni", "Ni", "Ni", "Ni", "Ni", "Ni", "Ni", "Ni", "Ni", "Sc", "Ni", "Ni", "Ni", "Ni", "Ni", "Ni", "Ni", "Ni", "Ni", "Ni", "Ni", "Ni", "Ni", "Ni", "Ni", "Ni", "Ni", "Ni", "Ni", "Ni", "Ni", "Ni", "Ni", "Ni", "Ni", "Ni", "Ni", "Ni", "Ni", "Ni", "Ni", "Ni", "Ni", "Ni", "Ni", "Ni"], "cell": [[7.378801, 0.0, 0.0], [0.0, 7.378801, 0.0], [0.0, 0.0, 19.057389]], "positions": [[3.0756, 4.969867, 14.386159], [4.306233, 1.293304, 15.433], [3.075928, 3.277917, 15.926415], [4.305627, 5.393822, 16.429014], [3.075989, 7.397788, 17.058562], [4.306165, 2.080251, 17.682921], [3.076325, 4.145902, 18.203956], [4.30595, 6.183024, 18.791368], [0.61487, 0.846752, 0.323723], [1.845874, 2.912841, 0.896293], [0.615333, 4.950019, 1.468568], [1.845874, 7.011193, 2.041883], [0.612217, 1.676739, 2.614547], [1.845874, 3.730831, 3.222524], [0.636725, 5.771286, 3.7566], [1.845874, 0.472161, 4.375381], [1.845874, 6.957064, 13.901044], [3.075638, 1.680571, 13.388019], [1.845874, 3.690851, 12.767062], [3.078433, 5.754744, 12.142572], [1.845874, 0.432174, 11.610039], [3.067867, 2.471008, 11.041398], [1.845874, 4.521853, 10.451079], [3.087349, 6.585758, 9.854616], [1.845874, 1.219055, 9.266415], [3.053374, 3.263226, 8.734602], [1.845874, 5.353575, 8.175168], [3.053185, -0.004849, 7.494214], [1.845874, 1.999776, 6.908137], [3.023667, 4.112999, 6.458915], [1.845874, 6.077687, 5.851724], [3.078073, 2.459681, 4.865625], [5.535275, 4.967971, 14.387825], [6.764316, 1.293304, 15.433], [5.535275, 3.278715, 15.928917], [6.764923, 5.393822, 16.429014], [5.535275, 7.399088, 17.061902], [6.764384, 2.080251, 17.682921], [5.535275, 4.147283, 18.206088], [6.764599, 6.183024, 18.791368], [3.076879, 0.846752, 0.323723], [4.30778, 2.914137, 0.90445], [3.076416, 4.950019, 1.468568], [4.306241, 7.004187, 2.055556], [3.079532, 1.676739, 2.614547], [4.309192, 3.737382, 3.240082], [3.055024, 5.771286, 3.7566], [4.298118, 0.444262, 4.404441], [4.305454, 6.957871, 13.906109], [5.535275, 1.680708, 13.386103], [4.30632, 3.686913, 12.764688], [5.535275, 5.747193, 12.15309], [4.30722, 0.433741, 11.612632], [5.535275, 2.46427, 11.0276], [4.30614, 4.509611, 10.443186], [5.535275, 6.57724, 9.858287], [4.293896, 1.234486, 9.287731], [5.535275, 3.258311, 8.722054], [4.29074, 5.316155, 8.160959], [5.535275, 0.071612, 7.230069], [4.246652, 2.145232, 6.959476], [5.535275, 4.120581, 6.45825], [4.247493, 5.935103, 5.778483], [5.535275, 2.427311, 4.901527], [0.616148, 4.969867, 14.386159], [1.845874, 1.290999, 15.431207], [0.615821, 3.277917, 15.926415], [1.845874, 5.392616, 16.427488], [0.615759, 7.397788, 17.058562], [1.845874, 2.079203, 17.678762], [0.615423, 4.145902, 18.203956], [1.845874, 6.181623, 18.78809], [5.535275, 0.847306, 0.332501], [6.76277, 2.914137, 0.90445], [5.535275, 4.951988, 1.474505], [6.764309, 7.004187, 2.055556], [5.535275, 1.673271, 2.634484], [6.761358, 3.737382, 3.240082], [5.535275, 5.769419, 3.777105], [6.772431, 0.444262, 4.404441], [6.765096, 6.957871, 13.906109], [0.616111, 1.680571, 13.388019], [6.764229, 3.686913, 12.764688], [0.613315, 5.754744, 12.142572], [6.763329, 0.433741, 11.612632], [0.623882, 2.471008, 11.041398], [6.764409, 4.509611, 10.443186], [0.6044, 6.585758, 9.854616], [6.776653, 1.234486, 9.287731], [0.638375, 3.263226, 8.734602], [6.77981, 5.316155, 8.160959], [0.638563, -0.004849, 7.494214], [6.823898, 2.145232, 6.959476], [0.668082, 4.112999, 6.458915], [6.823057, 5.935103, 5.778483], [0.613675, 2.459681, 4.865625]]}, "relaxed_by_dft_angstrom": {"symbols": ["Ni", "Ni", "Ni", "Ni", "Ni", "Ni", "Ni", "Ni", "Ni", "Ni", "Ni", "Ni", "Ni", "Ni", "Ni", "Ni", "Ni", "Ni", "Ni", "Ni", "Ni", "Ni", "Ni", "Ni", "Ni", "Ni", "Ni", "Ni", "Ni", "Ni", "Ni", "Ni", "Ni", "Ni", "Ni", "Ni", "Ni", "Ni", "Ni", "Ni", "Ni", "Ni", "Ni", "Ni", "Ni", "Ni", "Ni", "Ni", "Ni", "Ni", "Ni", "Ni", "Ni", "Ni", "Ni", "Ni", "Ni", "Ni", "Ni", "Sc", "Ni", "Ni", "Ni", "Ni", "Ni", "Ni", "Ni", "Ni", "Ni", "Ni", "Ni", "Ni", "Ni", "Ni", "Ni", "Ni", "Ni", "Ni", "Ni", "Ni", "Ni", "Ni", "Ni", "Ni", "Ni", "Ni", "Ni", "Ni", "Ni", "Ni", "Ni", "Ni", "Ni", "Ni", "Ni", "Ni"], "cell": [[7.378801, 0.0, 0.0], [0.0, 7.378801, 0.0], [0.0, 0.0, 19.057389]], "positions": [[3.075712, 4.970725, 14.387737], [4.307193, 1.289978, 15.433163], [3.075724, 3.274824, 15.922482], [4.30557, 5.392466, 16.430252], [3.076557, 7.396915, 17.061079], [4.305909, 2.080633, 17.682131], [3.075877, 4.145741, 18.203045], [4.30634, 6.179673, 18.79251], [0.614717, 0.845506, 0.323559], [1.845874, 2.915636, 0.89636], [0.614968, 4.949592, 1.473843], [1.845874, 7.006349, 2.042559], [0.61291, 1.675554, 2.609682], [1.845874, 3.726071, 3.227733], [0.63575, 5.764956, 3.763745], [1.845874, 0.467436, 4.360257], [1.845874, 6.955266, 13.9016], [3.075409, 1.680104, 13.39061], [1.845874, 3.690683, 12.768894], [3.079822, 5.753315, 12.143869], [1.845874, 0.431753, 11.613277], [3.065519, 2.472005, 11.045314], [1.845874, 4.519405, 10.451069], [3.087911, 6.583022, 9.859454], [1.845874, 1.220203, 9.270458], [3.052865, 3.264661, 8.732423], [1.845874, 5.354749, 8.175706], [3.050437, 0.001773, 7.509177], [1.845874, 2.00926, 6.91607], [3.022297, 4.122083, 6.444509], [1.845874, 6.089192, 5.861048], [3.077001, 2.448783, 4.868383], [5.535275, 4.969099, 14.389885], [6.763357, 1.289978, 15.433163], [5.535275, 3.276665, 15.926354], [6.764979, 5.392466, 16.430252], [5.535275, 7.397757, 17.064048], [6.76464, 2.080633, 17.682131], [5.535275, 4.146876, 18.205637], [6.764209, 6.179673, 18.79251], [3.077032, 0.845506, 0.323559], [4.307393, 2.91564, 0.902518], [3.07678, 4.949592, 1.473843], [4.306616, 6.998482, 2.055624], [3.078839, 1.675554, 2.609682], [4.308197, 3.72931, 3.240809], [3.055999, 5.764956, 3.763745], [4.300086, 0.444037, 4.386982], [4.305994, 6.956848, 13.90324], [5.535275, 1.679773, 13.3849], [4.307116, 3.687514, 12.767432], [5.535275, 5.745364, 12.152257], [4.30734, 0.436144, 11.612592], [5.535275, 2.465691, 11.028093], [4.305826, 4.506499, 10.440322], [5.535275, 6.578067, 9.858473], [4.293054, 1.239204, 9.291845], [5.535275, 3.264436, 8.718547], [4.291081, 5.315688, 8.159587], [5.535275, 0.090031, 7.209111], [4.240718, 2.15522, 6.959647], [5.535275, 4.129204, 6.43901], [4.242672, 5.949063, 5.783125], [5.535275, 2.419873, 4.901567], [0.616037, 4.970725, 14.387737], [1.845874, 1.287271, 15.432954], [0.616025, 3.274824, 15.922482], [1.845874, 5.392007, 16.426497], [0.615191, 7.396915, 17.061079], [1.845874, 2.079775, 17.679575], [0.615872, 4.145741, 18.203045], [1.845874, 6.178896, 18.788112], [5.535275, 0.845927, 0.330854], [6.763157, 2.91564, 0.902518], [5.535275, 4.948863, 1.479895], [6.763934, 6.998482, 2.055624], [5.535275, 1.672266, 2.627698], [6.762353, 3.72931, 3.240809], [5.535275, 5.757784, 3.7879], [6.770463, 0.444037, 4.386982], [6.764555, 6.956848, 13.90324], [0.61634, 1.680104, 13.39061], [6.763434, 3.687514, 12.767432], [0.611926, 5.753315, 12.143869], [6.76321, 0.436144, 11.612592], [0.62623, 2.472005, 11.045314], [6.764723, 4.506499, 10.440322], [0.603837, 6.583022, 9.859454], [6.777495, 1.239204, 9.291845], [0.638883, 3.264661, 8.732423], [6.779469, 5.315688, 8.159587], [0.641311, 0.001773, 7.509177], [6.829831, 2.15522, 6.959647], [0.669452, 4.122083, 6.444509], [6.827878, 5.949063, 5.783125], [0.614747, 2.448783, 4.868383]]}}, {"cell": "clean Σ5(100) twist boundary", "dft_version": "0.2.0", "k_mesh": [4, 4, 2], "energy_eV": -584519.1276178955, "stress_GPa": [[1.8382, 0.0, -0.0], [0.0, 1.8382, -0.0], [-0.0, -0.0, 0.2944]], "total_site_moment_bohr_magnetons": 81.76, "start_made_by": "relaxation in the learned potential PET-OMat", "start_angstrom": {"symbols": ["Ni", "Ni", "Ni", "Ni", "Ni", "Ni", "Ni", "Ni", "Ni", "Ni", "Ni", "Ni", "Ni", "Ni", "Ni", "Ni", "Ni", "Ni", "Ni", "Ni", "Ni", "Ni", "Ni", "Ni", "Ni", "Ni", "Ni", "Ni", "Ni", "Ni", "Ni", "Ni", "Ni", "Ni", "Ni", "Ni", "Ni", "Ni", "Ni", "Ni", "Ni", "Ni", "Ni", "Ni", "Ni", "Ni", "Ni", "Ni", "Ni", "Ni", "Ni", "Ni", "Ni", "Ni", "Ni", "Ni", "Ni", "Ni", "Ni", "Ni", "Ni", "Ni", "Ni", "Ni", "Ni", "Ni", "Ni", "Ni", "Ni", "Ni", "Ni", "Ni", "Ni", "Ni", "Ni", "Ni", "Ni", "Ni", "Ni", "Ni", "Ni", "Ni", "Ni", "Ni", "Ni", "Ni", "Ni", "Ni", "Ni", "Ni", "Ni", "Ni", "Ni", "Ni", "Ni", "Ni", "Ni", "Ni", "Ni", "Ni"], "cell": [[7.378801, -2.4596, 0.0], [2.4596, 7.378801, 0.0], [0.0, 0.0, 17.910358]], "positions": [[7.440753, 2.481685, 14.490384], [2.401467, 2.464454, 14.490384], [2.470125, 4.872627, 14.490384], [4.92111, 2.47307, 14.270208], [7.372094, 0.073512, 14.490384], [8.627154, 3.716359, 16.165516], [3.704799, 3.686226, 16.165516], [6.13742, 1.259913, 16.165516], [1.215066, 1.22978, 16.165516], [8.61051, 1.243269, 16.227133], [7.38071, -2.446131, 0.010575], [7.368825, 0.003515, 0.010575], [7.370756, 2.484954, 0.010575], [2.471463, 2.461185, 0.010575], [2.473394, 4.942624, 0.010575], [1.215066, 1.22978, 1.765991], [8.61051, 1.243269, 1.704374], [8.627154, 3.716359, 1.765991], [3.704799, 3.686226, 1.765991], [6.13742, 1.259913, 1.765991], [2.401467, 2.464454, 3.441123], [2.470125, 4.872627, 3.441123], [7.38071, -2.446131, 3.661299], [7.372094, 0.073512, 3.441123], [7.440753, 2.481685, 3.441123], [2.750388, 5.713415, 12.396301], [7.091832, -0.767276, 12.396301], [6.599965, 2.761948, 12.396301], [8.61051, 1.243269, 12.616478], [3.242254, 2.184191, 12.396301], [6.909568, 1.00253, 10.72117], [1.472448, 2.001927, 10.72117], [8.369771, 2.944212, 10.72117], [2.932652, 3.943609, 10.72117], [7.38071, -2.446131, 10.659552], [8.61051, 1.243269, 8.965753], [3.184296, 2.223574, 8.965753], [2.711005, 5.655456, 8.965753], [7.131214, -0.709317, 8.965753], [6.657924, 2.722565, 8.965753], [2.932652, 3.943609, 7.210337], [4.92111, 2.47307, 7.271954], [6.909568, 1.00253, 7.210337], [1.472448, 2.001927, 7.210337], [8.369771, 2.944212, 7.210337], [7.091832, -0.767276, 5.535205], [6.599965, 2.761948, 5.535205], [8.61051, 1.243269, 5.315029], [3.242254, 2.184191, 5.535205], [2.750388, 5.713415, 5.535205], [2.521552, 0.022085, 14.490384], [7.320667, 4.924054, 14.490384], [4.929725, -0.046574, 14.490384], [7.38071, -2.446131, 14.270208], [4.912494, 4.992713, 14.490384], [3.707953, 1.256759, 16.165516], [6.164399, -1.232974, 16.165516], [3.67782, 6.179113, 16.165516], [6.134266, 3.68938, 16.165516], [3.69131, -1.216331, 16.227133], [4.92111, 2.47307, 0.010575], [4.909225, 4.922716, 0.010575], [2.451556, 0.025354, 0.010575], [7.390664, 4.920785, 0.010575], [4.932995, 0.023423, 0.010575], [6.134266, 3.68938, 1.765991], [3.69131, -1.216331, 1.704374], [3.707953, 1.256759, 1.765991], [6.164399, -1.232974, 1.765991], [3.67782, 6.179113, 1.765991], [7.320667, 4.924054, 3.441123], [4.929725, -0.046574, 3.441123], [4.92111, 2.47307, 3.661299], [4.912494, 4.992713, 3.441123], [2.521552, 0.022085, 3.441123], [5.209988, 0.794214, 12.396301], [4.632232, 4.151925, 12.396301], [1.680764, 0.302347, 12.396301], [3.69131, -1.216331, 12.616478], [8.161455, 4.643792, 12.396301], [4.449968, 5.921731, 10.72117], [6.391649, 4.461528, 10.72117], [3.450571, 0.484611, 10.72117], [5.392252, -0.975592, 10.72117], [4.92111, 2.47307, 10.659552], [3.69131, -1.216331, 8.965753], [8.103496, 4.683174, 8.965753], [5.170605, 0.736255, 8.965753], [4.671614, 4.209884, 8.965753], [1.738723, 0.262965, 8.965753], [5.392252, -0.975592, 7.210337], [7.38071, -2.446131, 7.271954], [4.449968, 5.921731, 7.210337], [6.391649, 4.461528, 7.210337], [3.450571, 0.484611, 7.210337], [4.632232, 4.151925, 5.535205], [1.680764, 0.302347, 5.535205], [3.69131, -1.216331, 5.315029], [8.161455, 4.643792, 5.535205], [5.209988, 0.794214, 5.535205]]}, "relaxed_by_dft_angstrom": {"symbols": ["Ni", "Ni", "Ni", "Ni", "Ni", "Ni", "Ni", "Ni", "Ni", "Ni", "Ni", "Ni", "Ni", "Ni", "Ni", "Ni", "Ni", "Ni", "Ni", "Ni", "Ni", "Ni", "Ni", "Ni", "Ni", "Ni", "Ni", "Ni", "Ni", "Ni", "Ni", "Ni", "Ni", "Ni", "Ni", "Ni", "Ni", "Ni", "Ni", "Ni", "Ni", "Ni", "Ni", "Ni", "Ni", "Ni", "Ni", "Ni", "Ni", "Ni", "Ni", "Ni", "Ni", "Ni", "Ni", "Ni", "Ni", "Ni", "Ni", "Ni", "Ni", "Ni", "Ni", "Ni", "Ni", "Ni", "Ni", "Ni", "Ni", "Ni", "Ni", "Ni", "Ni", "Ni", "Ni", "Ni", "Ni", "Ni", "Ni", "Ni", "Ni", "Ni", "Ni", "Ni", "Ni", "Ni", "Ni", "Ni", "Ni", "Ni", "Ni", "Ni", "Ni", "Ni", "Ni", "Ni", "Ni", "Ni", "Ni", "Ni"], "cell": [[7.378801, -2.4596, 0.0], [2.4596, 7.378801, 0.0], [0.0, 0.0, 17.910358]], "positions": [[7.438631, 2.476388, 14.48722], [2.403589, 2.469751, 14.48722], [2.464828, 4.874749, 14.48722], [4.92111, 2.47307, 14.270593], [7.377391, 0.07139, 14.48722], [8.626785, 3.713868, 16.164908], [3.702307, 3.686595, 16.164908], [6.139912, 1.259544, 16.164908], [1.215434, 1.232271, 16.164908], [8.61051, 1.24327, 16.226609], [7.38071, -2.446131, 0.010574], [7.368129, 0.004478, 0.010574], [7.371718, 2.485651, 0.010574], [2.470501, 2.460488, 0.010574], [2.474091, 4.941661, 0.010574], [1.215434, 1.232271, 1.766598], [8.61051, 1.24327, 1.704898], [8.626785, 3.713868, 1.766598], [3.702307, 3.686595, 1.766598], [6.139912, 1.259544, 1.766598], [2.403589, 2.469751, 3.444287], [2.464828, 4.874749, 3.444287], [7.38071, -2.446131, 3.660914], [7.377391, 0.07139, 3.444287], [7.438631, 2.476388, 3.444287], [2.744877, 5.714895, 12.399466], [7.097343, -0.768756, 12.399466], [6.598485, 2.756437, 12.399466], [8.61051, 1.24327, 12.616093], [3.243735, 2.189702, 12.399466], [6.907353, 1.003731, 10.721777], [1.471248, 1.999712, 10.721777], [8.370971, 2.946427, 10.721777], [2.934866, 3.942408, 10.721777], [7.38071, -2.446131, 10.660077], [8.61051, 1.24327, 8.965753], [3.184647, 2.222439, 8.965753], [2.71214, 5.655807, 8.965753], [7.13008, -0.709668, 8.965753], [6.657572, 2.7237, 8.965753], [2.934866, 3.942408, 7.209729], [4.92111, 2.47307, 7.27143], [6.907353, 1.003731, 7.209729], [1.471248, 1.999712, 7.209729], [8.370971, 2.946427, 7.209729], [7.097343, -0.768756, 5.532041], [6.598485, 2.756437, 5.532041], [8.61051, 1.24327, 5.315414], [3.243735, 2.189702, 5.532041], [2.744877, 5.714895, 5.532041], [2.51943, 0.016788, 14.48722], [7.322789, 4.929351, 14.48722], [4.924429, -0.044452, 14.48722], [7.38071, -2.446131, 14.270593], [4.917791, 4.990591, 14.48722], [3.707585, 1.254267, 16.164908], [6.161908, -1.232606, 16.164908], [3.680312, 6.178745, 16.164908], [6.134635, 3.691872, 16.164908], [3.69131, -1.216331, 16.226609], [4.92111, 2.47307, 0.010574], [4.908528, 4.923678, 0.010574], [2.452518, 0.026051, 0.010574], [7.389702, 4.920088, 0.010574], [4.933691, 0.022461, 0.010574], [6.134635, 3.691872, 1.766598], [3.69131, -1.216331, 1.704898], [3.707585, 1.254267, 1.766598], [6.161908, -1.232606, 1.766598], [3.680312, 6.178745, 1.766598], [7.322789, 4.929351, 3.444287], [4.924429, -0.044452, 3.444287], [4.92111, 2.47307, 3.660914], [4.917791, 4.990591, 3.444287], [2.51943, 0.016788, 3.444287], [5.204477, 0.795695, 12.399466], [4.637742, 4.150444, 12.399466], [1.679284, 0.296837, 12.399466], [3.69131, -1.216331, 12.616093], [8.162935, 4.649302, 12.399466], [4.447753, 5.922931, 10.721777], [6.390448, 4.459313, 10.721777], [3.451771, 0.486826, 10.721777], [5.394467, -0.976792, 10.721777], [4.92111, 2.47307, 10.660077], [3.69131, -1.216331, 8.965753], [8.103848, 4.68204, 8.965753], [5.17174, 0.736607, 8.965753], [4.670479, 4.209532, 8.965753], [1.738372, 0.264099, 8.965753], [5.394467, -0.976792, 7.209729], [7.38071, -2.446131, 7.27143], [4.447753, 5.922931, 7.209729], [6.390448, 4.459313, 7.209729], [3.451771, 0.486826, 7.209729], [4.637742, 4.150444, 5.532041], [1.679284, 0.296837, 5.532041], [3.69131, -1.216331, 5.315414], [8.162935, 4.649302, 5.532041], [5.204477, 0.795695, 5.532041]]}}, {"cell": "Σ5(100) twist boundary with one Sc", "site": "in place of one Ni, 0.0 Å from site 2, 12 neighbours at 2.60–2.63 Å and the next at 3.37, -0.2 µB", "energy_from_the_grain_eV": -0.876, "dft_version": "0.2.0", "k_mesh": [4, 4, 2], "energy_eV": -580815.9564252307, "stress_GPa": [[0.5485, -0.0, -0.0], [-0.0, 0.5485, 0.0], [-0.0, 0.0, -1.1713]], "total_site_moment_bohr_magnetons": 78.76, "start_made_by": "relaxation in the learned potential PET-OMat", "start_angstrom": {"symbols": ["Ni", "Ni", "Ni", "Sc", "Ni", "Ni", "Ni", "Ni", "Ni", "Ni", "Ni", "Ni", "Ni", "Ni", "Ni", "Ni", "Ni", "Ni", "Ni", "Ni", "Ni", "Ni", "Ni", "Ni", "Ni", "Ni", "Ni", "Ni", "Ni", "Ni", "Ni", "Ni", "Ni", "Ni", "Ni", "Ni", "Ni", "Ni", "Ni", "Ni", "Ni", "Ni", "Ni", "Ni", "Ni", "Ni", "Ni", "Ni", "Ni", "Ni", "Ni", "Ni", "Ni", "Ni", "Ni", "Ni", "Ni", "Ni", "Ni", "Ni", "Ni", "Ni", "Ni", "Ni", "Ni", "Ni", "Ni", "Ni", "Ni", "Ni", "Ni", "Ni", "Ni", "Ni", "Ni", "Ni", "Ni", "Ni", "Ni", "Ni", "Ni", "Ni", "Ni", "Ni", "Ni", "Ni", "Ni", "Ni", "Ni", "Ni", "Ni", "Ni", "Ni", "Ni", "Ni", "Ni", "Ni", "Ni", "Ni", "Ni"], "cell": [[7.378801, -2.4596, 0.0], [2.4596, 7.378801, 0.0], [0.0, 0.0, 17.910358]], "positions": [[7.537692, 2.473031, 14.489269], [2.305962, 2.480046, 14.489269], [2.540368, 4.85256, 14.479982], [4.921827, 2.476538, 14.264903], [7.303284, 0.100517, 14.479982], [8.64604, 3.711004, 16.184685], [3.688876, 3.714928, 16.225036], [6.154777, 1.238148, 16.225036], [1.197613, 1.242072, 16.184685], [8.611227, 1.246738, 16.254516], [7.381427, -2.442662, 0.036942], [7.378682, -0.007398, 0.047733], [7.377512, 2.488933, 0.038288], [2.466141, 2.464143, 0.038288], [2.464973, 4.960474, 0.047733], [1.217212, 1.233245, 1.792932], [8.611227, 1.246738, 1.72582], [8.62644, 3.719832, 1.792932], [3.703211, 3.688688, 1.78226], [6.140443, 1.264389, 1.78226], [2.405237, 2.472881, 3.456872], [2.466658, 4.875313, 3.457162], [7.381427, -2.442662, 3.679412], [7.376995, 0.077763, 3.457162], [7.438416, 2.480195, 3.456872], [2.735391, 5.721947, 12.389453], [7.108263, -0.76887, 12.389453], [6.650337, 2.752036, 12.355459], [8.611227, 1.246738, 12.598819], [3.193318, 2.20104, 12.355459], [6.912895, 1.003631, 10.705182], [1.449843, 1.994607, 10.688711], [8.393811, 2.958469, 10.688711], [2.930757, 3.949445, 10.705182], [7.381427, -2.442662, 10.643593], [8.611227, 1.246738, 8.953595], [3.189359, 2.226509, 8.964988], [2.716133, 5.659478, 8.9471], [7.127521, -0.706401, 8.9471], [6.654293, 2.726568, 8.964988], [2.937033, 3.943674, 7.207976], [4.921827, 2.476538, 7.27167], [6.90662, 1.009403, 7.207976], [1.474049, 2.004774, 7.207731], [8.369605, 2.948302, 7.207731], [7.098166, -0.76404, 5.537483], [6.597474, 2.760599, 5.536486], [8.611227, 1.246738, 5.321814], [3.246181, 2.192478, 5.536486], [2.745488, 5.717117, 5.537483], [2.545805, 0.09508, 14.479982], [7.297848, 4.857997, 14.479982], [4.91832, -0.139327, 14.489269], [7.381427, -2.442662, 14.276854], [4.925334, 5.092403, 14.489269], [3.683438, 1.243588, 16.225036], [6.156292, -1.247676, 16.184685], [3.687362, 6.200752, 16.184685], [6.160217, 3.709489, 16.225036], [3.692027, -1.212862, 16.254516], [4.921827, 2.476538, 0.024101], [4.909432, 4.932224, 0.038288], [2.43789, 0.019685, 0.047733], [7.405764, 4.933392, 0.047733], [4.934221, 0.020853, 0.038288], [6.133976, 3.695154, 1.78226], [3.692027, -1.212862, 1.72582], [3.709678, 1.257922, 1.78226], [6.165119, -1.228076, 1.792932], [3.678534, 6.181153, 1.792932], [7.320602, 4.931707, 3.457162], [4.925485, -0.040051, 3.456872], [4.921827, 2.476538, 3.670767], [4.91817, 4.993128, 3.456872], [2.523052, 0.021369, 3.457162], [5.197325, 0.748029, 12.355459], [4.646329, 4.205047, 12.355459], [1.676417, 0.290103, 12.389453], [3.692027, -1.212862, 12.598819], [8.167235, 4.662973, 12.389453], [4.439897, 5.948522, 10.688711], [6.394734, 4.467607, 10.705182], [3.448919, 0.48547, 10.705182], [5.403758, -0.995446, 10.688711], [4.921827, 2.476538, 10.67875], [3.692027, -1.212862, 8.953595], [8.104767, 4.682233, 8.9471], [5.171856, 0.744072, 8.964988], [4.671797, 4.209005, 8.964988], [1.738887, 0.270843, 8.9471], [5.393591, -0.97124, 7.207731], [7.381427, -2.442662, 7.26247], [4.450064, 5.924316, 7.207731], [6.388962, 4.461331, 7.207976], [3.45469, 0.491745, 7.207976], [4.637766, 4.152184, 5.536486], [1.681247, 0.3002, 5.537483], [3.692027, -1.212862, 5.321814], [8.162405, 4.652876, 5.537483], [5.205887, 0.800892, 5.536486]]}, "relaxed_by_dft_angstrom": {"symbols": ["Ni", "Ni", "Ni", "Sc", "Ni", "Ni", "Ni", "Ni", "Ni", "Ni", "Ni", "Ni", "Ni", "Ni", "Ni", "Ni", "Ni", "Ni", "Ni", "Ni", "Ni", "Ni", "Ni", "Ni", "Ni", "Ni", "Ni", "Ni", "Ni", "Ni", "Ni", "Ni", "Ni", "Ni", "Ni", "Ni", "Ni", "Ni", "Ni", "Ni", "Ni", "Ni", "Ni", "Ni", "Ni", "Ni", "Ni", "Ni", "Ni", "Ni", "Ni", "Ni", "Ni", "Ni", "Ni", "Ni", "Ni", "Ni", "Ni", "Ni", "Ni", "Ni", "Ni", "Ni", "Ni", "Ni", "Ni", "Ni", "Ni", "Ni", "Ni", "Ni", "Ni", "Ni", "Ni", "Ni", "Ni", "Ni", "Ni", "Ni", "Ni", "Ni", "Ni", "Ni", "Ni", "Ni", "Ni", "Ni", "Ni", "Ni", "Ni", "Ni", "Ni", "Ni", "Ni", "Ni", "Ni", "Ni", "Ni", "Ni"], "cell": [[7.378801, -2.4596, 0.0], [2.4596, 7.378801, 0.0], [0.0, 0.0, 17.910358]], "positions": [[7.538838, 2.471048, 14.485052], [2.304815, 2.482028, 14.485052], [2.546759, 4.853014, 14.485477], [4.921827, 2.476538, 14.269266], [7.296895, 0.100063, 14.485477], [8.646218, 3.709212, 16.182875], [3.684269, 3.716627, 16.231414], [6.159385, 1.23645, 16.231414], [1.197435, 1.243864, 16.182875], [8.611227, 1.246738, 16.24937], [7.381427, -2.442662, 0.037576], [7.380779, -0.008771, 0.048449], [7.377172, 2.488922, 0.039435], [2.466482, 2.464154, 0.039435], [2.462874, 4.961847, 0.048449], [1.217826, 1.232119, 1.793078], [8.611227, 1.246738, 1.724835], [8.625827, 3.720957, 1.793078], [3.702299, 3.68794, 1.783526], [6.141355, 1.265137, 1.783526], [2.404697, 2.471866, 3.457178], [2.466035, 4.874163, 3.457829], [7.381427, -2.442662, 3.68001], [7.377618, 0.078913, 3.457829], [7.438957, 2.481211, 3.457178], [2.737869, 5.720278, 12.39281], [7.105785, -0.767201, 12.39281], [6.647049, 2.75198, 12.345543], [8.611227, 1.246738, 12.599049], [3.196604, 2.201097, 12.345543], [6.913897, 1.001888, 10.704985], [1.448681, 1.99439, 10.689677], [8.394973, 2.958686, 10.689677], [2.929756, 3.951188, 10.704985], [7.381427, -2.442662, 10.646775], [8.611227, 1.246738, 8.954192], [3.18793, 2.226264, 8.963107], [2.715743, 5.659416, 8.948325], [7.127911, -0.70634, 8.948325], [6.655723, 2.726812, 8.963107], [2.936061, 3.945029, 7.207206], [4.921827, 2.476538, 7.271348], [6.907592, 1.008047, 7.207206], [1.473767, 2.004763, 7.207869], [8.369886, 2.948314, 7.207869], [7.09748, -0.764194, 5.537147], [6.597256, 2.761574, 5.536685], [8.611227, 1.246738, 5.322435], [3.246398, 2.191503, 5.536685], [2.746173, 5.717271, 5.537147], [2.545351, 0.10147, 14.485477], [7.298302, 4.851606, 14.485477], [4.916337, -0.140473, 14.485052], [7.381427, -2.442662, 14.275078], [4.927317, 5.093549, 14.485052], [3.681738, 1.23898, 16.231414], [6.154501, -1.247853, 16.182875], [3.689153, 6.20093, 16.182875], [6.161915, 3.714096, 16.231414], [3.692027, -1.212862, 16.24937], [4.921827, 2.476538, 0.02475], [4.909443, 4.931883, 0.039435], [2.436518, 0.017586, 0.048449], [7.407136, 4.93549, 0.048449], [4.934211, 0.021193, 0.039435], [6.133228, 3.696066, 1.783526], [3.692027, -1.212862, 1.724835], [3.710425, 1.25701, 1.783526], [6.166246, -1.227462, 1.793078], [3.677408, 6.180539, 1.793078], [7.319452, 4.93233, 3.457829], [4.926499, -0.040592, 3.457178], [4.921827, 2.476538, 3.672176], [4.917154, 4.993668, 3.457178], [2.524202, 0.020747, 3.457829], [5.197268, 0.751316, 12.345543], [4.646385, 4.201761, 12.345543], [1.678087, 0.29258, 12.39281], [3.692027, -1.212862, 12.599049], [8.165566, 4.660496, 12.39281], [4.439679, 5.949684, 10.689677], [6.396477, 4.468609, 10.704985], [3.447177, 0.484468, 10.704985], [5.403975, -0.996608, 10.689677], [4.921827, 2.476538, 10.667599], [3.692027, -1.212862, 8.954192], [8.104705, 4.682622, 8.948325], [5.172101, 0.742642, 8.963107], [4.671553, 4.210435, 8.963107], [1.738949, 0.270454, 8.948325], [5.393602, -0.971521, 7.207869], [7.381427, -2.442662, 7.262741], [4.450051, 5.924598, 7.207869], [6.390318, 4.462304, 7.207206], [3.453336, 0.490773, 7.207206], [4.636791, 4.151967, 5.536685], [1.681094, 0.300885, 5.537147], [3.692027, -1.212862, 5.322435], [8.162559, 4.652192, 5.537147], [5.206862, 0.801109, 5.536685]]}}, {"cell": "Σ5(100) twist boundary with one Sc", "site": "in place of one Ni, 0.3 Å from site 1, with like sites only 2.27 Å apart, 11 neighbours at 2.35–2.80 Å and the next at 3.07", "energy_from_the_grain_eV": -0.766, "dft_version": "0.2.0", "k_mesh": [4, 4, 2], "energy_eV": -580815.846564857, "stress_GPa": [[0.6773, 0.0878, -0.375], [0.0878, 0.3701, -0.2669], [-0.375, -0.2669, -1.1413]], "total_site_moment_bohr_magnetons": 78.89, "start_made_by": "relaxation in the learned potential PET-OMat", "start_angstrom": {"symbols": ["Ni", "Ni", "Ni", "Ni", "Ni", "Ni", "Ni", "Ni", "Ni", "Ni", "Ni", "Ni", "Ni", "Ni", "Ni", "Ni", "Ni", "Ni", "Ni", "Ni", "Ni", "Ni", "Ni", "Ni", "Ni", "Ni", "Sc", "Ni", "Ni", "Ni", "Ni", "Ni", "Ni", "Ni", "Ni", "Ni", "Ni", "Ni", "Ni", "Ni", "Ni", "Ni", "Ni", "Ni", "Ni", "Ni", "Ni", "Ni", "Ni", "Ni", "Ni", "Ni", "Ni", "Ni", "Ni", "Ni", "Ni", "Ni", "Ni", "Ni", "Ni", "Ni", "Ni", "Ni", "Ni", "Ni", "Ni", "Ni", "Ni", "Ni", "Ni", "Ni", "Ni", "Ni", "Ni", "Ni", "Ni", "Ni", "Ni", "Ni", "Ni", "Ni", "Ni", "Ni", "Ni", "Ni", "Ni", "Ni", "Ni", "Ni", "Ni", "Ni", "Ni", "Ni", "Ni", "Ni", "Ni", "Ni", "Ni", "Ni"], "cell": [[7.378801, -2.4596, 0.0], [2.4596, 7.378801, 0.0], [0.0, 0.0, 17.910358]], "positions": [[7.541256, 2.618123, 14.436002], [2.50563, 2.550519, 14.533868], [2.593281, 4.904072, 14.493895], [4.972306, 2.517237, 14.307939], [7.528098, 0.197916, 14.645164], [8.740814, 3.784344, 16.192212], [3.827295, 3.755091, 16.197713], [6.241871, 1.380525, 16.200495], [1.349476, 1.280734, 16.191988], [8.750781, 1.365184, 16.278694], [7.502784, -2.375466, 0.025968], [7.484916, 0.087858, 0.016575], [7.477419, 2.5714, 0.033734], [2.576803, 2.532899, 0.035751], [2.595812, 5.024035, 0.042845], [1.323904, 1.298851, 1.780544], [8.70692, 1.328032, 1.717975], [8.731288, 3.783793, 1.776973], [3.814421, 3.757782, 1.768204], [6.253064, 1.333218, 1.786915], [2.505332, 2.567202, 3.41762], [2.58236, 4.932893, 3.445251], [7.440922, -2.41449, 3.647507], [7.486443, 0.118069, 3.443752], [7.546829, 2.571454, 3.503157], [2.669812, 5.706575, 12.375732], [6.915385, -0.813313, 12.621053], [6.452786, 2.570953, 12.391063], [8.589899, 1.303897, 12.621131], [3.034721, 2.164523, 12.379881], [6.760252, 0.938111, 10.686995], [1.350619, 1.940939, 10.701087], [8.25929, 2.853449, 10.674594], [2.830359, 3.894092, 10.699726], [7.263671, -2.523541, 10.646406], [8.491544, 1.163284, 8.947798], [3.075818, 2.167186, 8.929711], [2.608211, 5.580423, 8.937058], [7.014426, -0.78033, 8.971249], [6.532975, 2.669433, 8.937165], [2.831025, 3.876324, 7.194585], [4.808357, 2.423052, 7.250143], [6.802915, 0.931268, 7.200386], [1.35424, 1.931925, 7.186823], [8.261723, 2.879225, 7.215993], [6.970047, -0.81477, 5.474297], [6.505595, 2.670775, 5.537397], [8.560377, 1.203608, 5.326567], [3.135727, 2.104548, 5.523748], [2.62161, 5.673208, 5.560778], [2.658922, 0.1094, 14.432928], [7.482121, 5.073565, 14.52304], [5.063245, 0.071134, 14.529602], [7.533727, -2.509305, 14.375879], [5.046216, 5.037878, 14.487828], [3.803887, 1.330083, 16.199023], [6.28687, -1.154332, 16.198289], [3.824509, 6.221778, 16.192971], [6.255794, 3.78517, 16.172416], [3.804299, -1.124423, 16.231506], [5.035931, 2.554656, 0.03519], [5.033063, 5.001219, 0.033007], [2.565692, 0.092295, 0.033547], [7.497849, 4.999153, 0.023824], [5.045486, 0.103082, 0.02409], [6.244941, 3.75999, 1.787034], [3.7935, -1.132433, 1.722251], [3.812794, 1.319613, 1.774894], [6.273874, -1.160181, 1.755662], [3.795072, 6.253992, 1.793776], [7.428744, 5.027809, 3.418929], [5.047443, 0.012345, 3.443193], [4.979681, 2.500223, 3.650084], [5.028045, 5.040161, 3.44799], [2.631772, 0.114548, 3.505312], [4.914353, 0.789614, 12.361888], [4.520418, 4.093404, 12.445777], [1.677852, 0.149889, 12.361998], [3.714822, -1.311732, 12.606144], [8.004785, 4.399851, 12.421349], [4.36135, 5.8363, 10.694374], [6.277671, 4.354868, 10.724585], [3.325813, 0.429118, 10.654928], [5.258862, -1.064576, 10.688588], [4.776392, 2.425384, 10.63839], [3.566813, -1.298739, 8.935322], [7.9896, 4.612639, 8.954414], [5.060058, 0.673373, 8.943986], [4.564018, 4.143277, 8.942669], [1.611844, 0.201072, 8.948443], [5.295076, -1.042496, 7.2032], [7.262049, -2.493642, 7.258755], [4.342248, 5.856132, 7.19296], [6.28129, 4.395134, 7.180198], [3.340782, 0.419988, 7.215326], [4.511992, 4.103782, 5.473139], [1.582288, 0.216427, 5.535055], [3.644008, -1.254932, 5.329812], [8.05854, 4.563779, 5.522104], [5.080868, 0.750379, 5.559935]]}, "relaxed_by_dft_angstrom": {"symbols": ["Ni", "Ni", "Ni", "Ni", "Ni", "Ni", "Ni", "Ni", "Ni", "Ni", "Ni", "Ni", "Ni", "Ni", "Ni", "Ni", "Ni", "Ni", "Ni", "Ni", "Ni", "Ni", "Ni", "Ni", "Ni", "Ni", "Sc", "Ni", "Ni", "Ni", "Ni", "Ni", "Ni", "Ni", "Ni", "Ni", "Ni", "Ni", "Ni", "Ni", "Ni", "Ni", "Ni", "Ni", "Ni", "Ni", "Ni", "Ni", "Ni", "Ni", "Ni", "Ni", "Ni", "Ni", "Ni", "Ni", "Ni", "Ni", "Ni", "Ni", "Ni", "Ni", "Ni", "Ni", "Ni", "Ni", "Ni", "Ni", "Ni", "Ni", "Ni", "Ni", "Ni", "Ni", "Ni", "Ni", "Ni", "Ni", "Ni", "Ni", "Ni", "Ni", "Ni", "Ni", "Ni", "Ni", "Ni", "Ni", "Ni", "Ni", "Ni", "Ni", "Ni", "Ni", "Ni", "Ni", "Ni", "Ni", "Ni", "Ni"], "cell": [[7.378801, -2.4596, 0.0], [2.4596, 7.378801, 0.0], [0.0, 0.0, 17.910358]], "positions": [[7.543578, 2.608536, 14.431632], [2.509245, 2.565979, 14.53365], [2.60285, 4.924019, 14.497226], [4.982057, 2.522443, 14.308177], [7.52663, 0.175002, 14.653535], [8.744501, 3.783869, 16.190011], [3.829706, 3.758611, 16.196979], [6.244604, 1.377174, 16.197381], [1.360438, 1.285163, 16.19943], [8.753316, 1.369328, 16.271062], [7.509698, -2.371702, 0.028301], [7.491686, 0.091546, 0.020204], [7.480911, 2.568012, 0.032727], [2.583174, 2.536914, 0.033691], [2.598931, 5.028897, 0.039312], [1.333594, 1.30378, 1.779013], [8.716566, 1.337225, 1.718475], [8.739055, 3.786657, 1.77971], [3.822281, 3.760987, 1.76427], [6.25984, 1.335356, 1.788749], [2.514245, 2.577567, 3.415371], [2.599362, 4.937094, 3.444035], [7.450101, -2.409038, 3.643452], [7.49892, 0.120669, 3.443818], [7.557686, 2.580327, 3.509865], [2.66196, 5.707753, 12.372335], [6.904065, -0.809796, 12.615112], [6.448834, 2.568125, 12.388535], [8.584951, 1.295399, 12.614864], [3.027241, 2.15007, 12.380094], [6.759976, 0.942075, 10.674654], [1.356237, 1.93768, 10.697822], [8.255934, 2.854393, 10.670849], [2.82762, 3.893965, 10.703585], [7.255774, -2.529129, 10.640327], [8.486159, 1.160035, 8.945443], [3.073123, 2.165629, 8.930468], [2.603774, 5.573127, 8.93593], [7.01487, -0.781464, 8.967963], [6.526919, 2.669847, 8.936309], [2.823891, 3.871121, 7.190755], [4.798165, 2.420526, 7.248645], [6.797859, 0.928445, 7.198969], [1.35073, 1.925018, 7.184465], [8.256402, 2.87553, 7.220302], [6.958402, -0.818118, 5.464753], [6.497494, 2.663995, 5.535942], [8.552561, 1.199096, 5.328818], [3.123892, 2.090752, 5.521603], [2.607392, 5.670574, 5.562107], [2.665534, 0.1217, 14.434457], [7.486817, 5.067046, 14.528303], [5.072514, 0.068731, 14.537164], [7.531011, -2.486388, 14.386448], [5.052035, 5.04522, 14.485586], [3.81044, 1.337323, 16.197759], [6.286805, -1.15817, 16.212596], [3.82884, 6.225784, 16.19119], [6.258764, 3.784345, 16.173321], [3.807517, -1.116908, 16.23172], [5.042808, 2.560263, 0.034218], [5.038617, 5.005511, 0.032961], [2.571474, 0.092504, 0.035084], [7.50124, 4.995659, 0.02368], [5.049522, 0.107528, 0.02551], [6.25371, 3.763114, 1.786679], [3.801772, -1.124054, 1.72389], [3.820421, 1.32565, 1.777061], [6.280473, -1.159901, 1.752706], [3.802201, 6.256193, 1.795353], [7.437964, 5.036085, 3.418109], [5.064356, 0.016397, 3.442285], [4.987821, 2.505823, 3.646121], [5.040888, 5.044671, 3.448779], [2.643728, 0.12615, 3.514017], [4.915761, 0.789495, 12.365154], [4.503719, 4.089647, 12.455613], [1.672178, 0.139151, 12.36912], [3.713847, -1.314997, 12.607329], [7.99543, 4.391391, 12.424136], [4.353356, 5.836544, 10.694362], [6.273674, 4.353321, 10.726743], [3.322611, 0.421971, 10.65982], [5.25005, -1.066666, 10.683738], [4.768573, 2.419012, 10.640961], [3.554995, -1.301289, 8.93584], [7.984117, 4.615454, 8.952905], [5.055685, 0.668354, 8.942691], [4.560871, 4.139208, 8.943108], [1.607479, 0.197382, 8.947006], [5.287674, -1.044081, 7.199541], [7.250132, -2.495909, 7.258108], [4.332191, 5.850335, 7.192455], [6.274152, 4.390995, 7.178767], [3.336073, 0.413804, 7.21892], [4.496834, 4.09968, 5.462539], [1.572566, 0.205515, 5.534661], [3.635879, -1.258151, 5.332995], [8.045192, 4.554724, 5.523755], [5.071167, 0.747598, 5.561717]]}}], "run_times": ["r²SCAN equation of state in the DFT code (1 atoms): 30 s on 16 vCPUs (AMD EPYC).", "vibrations with the learned potential PET-OMat (108 atoms): 71 s on 16 vCPUs (AMD EPYC).", "search for sites, and vibrations, with the learned potential PET-OMat, 4 runs (88 to 108 atoms): 95 to 353 s each on 16 vCPUs (AMD EPYC, Intel Xeon).", "r²SCAN relaxation, 4 runs (100 to 108 atoms): 260 to 747 s each on 16 vCPUs (AMD EPYC, Intel Xeon).", "search for the boundary's structure with the learned potential PET-OMat, 3 runs (88 to 100 atoms): 43 to 80 s each on 16 vCPUs (AMD EPYC, Intel Xeon).", "r²SCAN relaxation, 9 runs (88 to 100 atoms): 182 to 2,199 s each on 60 vCPUs (AMD EPYC)."]}